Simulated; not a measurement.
{"material": "Mo in Pt at 700 K", "family": "solutes at the grain boundaries of a chip's metals", "design": {"metal": "Pt", "solute": "Mo", "kelvin": 700}, "subject": "A solute's segregation to high-angle grain boundaries of a metal", "method": "The DFT code: r²SCAN with PAW at 420 eV and Gaussian smearing of 0.2 eV, extrapolated to none, with spin where the host is Ni, and a starting spin on solutes that may keep one. One solute lies in a cube of 108 atoms, or at one of three high-angle boundaries in a periodic bicrystal of 88 to 100. The learned potential PET-OMat (or PET-MAD, for O and F in Ni) picks up to four sites at each, and DFT relaxes them. The boundaries' widths, the harmonic vibrations and the thermal expansion come from such a potential. White and Coghlan's isotherm combines the sites. Each energy is corrected, from DFT's stress, for the strain that the cell would release if the grain could swell or the boundary widen. The boundary's stiffness is the potential's.", "check_against_measurements": {"summary": "Fourteen pairs, eleven in Cu or Ni and one each in Al, Pt and Nb, were compared with tracer diffusion, Auger spectra, microanalysis and boundary energies (among them Divinski and co-workers' on Ag, Bi, Ge and Ni in Cu), whose methods can differ by 0.3 eV, and by 0.9 for Fe in Cu. The change between two solutes, which was tested only in Cu and Ni, was 0.28 eV off, against 0.46 for predicting no change (in Cu alone, 0.27 against 0.34), with 17 of 18 large changes in the right direction, and our values were on average 0.2 eV too strong, and up to 0.5, or 0.7 for Co in Nb, a metal that isn't offered because one of our boundaries in it is unsound. The measured values were about 0.6 of ours, so the error grows with the strength, and none stronger than −1.1 eV was checked outside Fe. In Fe, which isn't offered, ten pairs did worse than predicting no change (0.55 against 0.35). Six more pairs, whose measurements are probably only bounds, came out 0.2 to 0.7 eV stronger than those, and nothing checks a solute in Ag, the deepest site or the added volume. The clean boundaries' energies, which the reports print, failed a check against hot metals (0.92 J/m² in Cu, against 0.63).", "properties": {"free energy of segregation to the boundaries": {"bar": "missed, with an error in a change of 0.28 eV on the fourteen pairs that we picked after seeing the measurements and before calculating, which is just at the bar and beats the 0.46 of predicting no change, and of 0.47 eV, with 12 of 18 large changes in the right direction, under the rules as first written, where predicting no change gives 0.39", "least_change_taken_as_resolved": "0.55 eV"}}, "failed": {"a clean boundary's energy": "an error in a change of 0.60 in the logarithm, against a bar of 0.30 and 0.50 for predicting no change"}}, "limits": "Three ordered boundaries stand for a polycrystal's. The sites fill independently, so solutes neither attract nor repel one another, beyond their own images 7 to 10 Å away. Whether the solute would dissolve or precipitate isn't tested. A site is set aside if the boundary rebuilds around it and stays so without the solute. In the small cell one grain can slide about 1 Å towards a solute. Such sites are kept, and their number is rough. A solute with no preference comes out near −0.05 eV, since the sites that are counted can make several monolayers. A solute with spin starts from one state in each cell, and no lower one is sought. In test cells of non-magnetic metals, of which only Cu's had a grain boundary, other starts lowered none by more than 0.13 eV, except Co in Au (0.7 eV).", "values": [{"property": "volume that one dissolved atom adds", "value": -0.402, "unit": "Å³"}, {"property": "free energy of segregation to the boundaries", "value": 0.051, "unit": "eV"}, {"property": "segregation energy at the deepest site that was calculated", "value": -0.272, "unit": "eV"}], "free_energy_of_segregation_eV_by_kelvin": {"400": 0.005, "500": 0.021, "600": 0.036, "700": 0.051, "800": 0.066, "900": 0.081}, "report": "Pt is fcc here, with a = 3.940 Å and a bulk modulus of 272 GPa.\nIn the grain, Mo (in place of one Pt, 12 neighbours at 2.74 Å and the next at 3.96) changes the volume by -0.40 Å³, or -3% of one Pt atom's. The learned potential PET-OMat relaxed that cell, and r²SCAN relaxed it further.\nThe energy to move one Mo from the grain to each site, without vibrations, so that a negative one attracts it. The learned potential PET-OMat picked and first relaxed these sites, and r²SCAN in the DFT code relaxed them further wherever its forces asked for that. A site's number names a place in that clean boundary, and is the same for every solute in this metal. Its count can take in other sites that are nearly alike.\n  Σ5(210) tilt, clean 0.95 J/m² at 0 K:\n    -0.12 eV, counted as 5.8 sites/nm² (in place of one Pt, 0.0 Å from site 1, 10 neighbours at 2.39–3.07 Å and the next at 3.75)\n    -0.06 eV, counted as 5.8 sites/nm² (in place of one Pt, 0.1 Å from site 8, 12 neighbours at 2.66–2.80 Å and the next at 3.94)\n    -0.01 eV, counted as 5.8 sites/nm² (in place of one Pt, 0.1 Å from site 6, 12 neighbours at 2.65–2.81 Å and the next at 3.89)\n  Σ9(221) tilt, clean 0.64 J/m² at 0 K:\n    +0.00 eV, counted as 4.3 sites/nm² (in place of one Pt, 0.0 Å from site 8, with like sites only 2.78 Å apart, 12 neighbours at 2.68–2.82 Å and the next at 3.93)\n    +0.01 eV, counted as 4.3 sites/nm² (in place of one Pt, 0.0 Å from site 5, with like sites only 2.76 Å apart, 12 neighbours at 2.72–2.86 Å and the next at 3.84)\n    +0.08 eV, counted as 4.3 sites/nm² (in place of one Pt, 0.1 Å from site 1, with like sites only 2.79 Å apart, 10 neighbours at 2.54–2.76 Å and the next at 3.84)\n  Σ5(100) twist, clean 0.62 J/m² at 0 K:\n    -0.27 eV, counted as 2.6 sites/nm² (in place of one Pt, 0.0 Å from site 4, 12 neighbours at 2.72–2.73 Å and the next at 3.99)\n    -0.04 eV, counted as 20.6 sites/nm² (in place of one Pt, 0.1 Å from site 3, with like sites only 2.73 Å apart, 12 neighbours at 2.68–2.89 Å and the next at 3.93)\n    +0.24 eV, counted as 20.6 sites/nm² (in place of one Pt, 0.1 Å from site 1, with like sites only 2.56 Å apart, 10 neighbours at 2.49–2.91 Å and the next at 3.60)\nTo the three boundaries together, at 700 K and a quarter of a monolayer, the free energy of segregation is +0.05 eV. It would be -0.07 without the vibrations and thermal expansion, which are the learned potential's, on the structures that it relaxed.", "cells": [{"cell": "clean grain", "k_mesh": [6, 6, 6], "energy_eV": -1353972.806777636, "stress_GPa": [[-0.2623, 0.0, -0.0], [0.0, -0.2623, 0.0], [-0.0, 0.0, -0.2623]], "total_site_moment_bohr_magnetons": 0.0, "start_made_by": "the ideal lattice", "start_angstrom": {"symbols": ["Pt", "Pt", "Pt", "Pt", "Pt", "Pt", "Pt", "Pt", "Pt", "Pt", "Pt", "Pt", "Pt", "Pt", "Pt", "Pt", "Pt", "Pt", "Pt", "Pt", "Pt", "Pt", "Pt", "Pt", "Pt", "Pt", "Pt", "Pt", "Pt", "Pt", "Pt", "Pt", "Pt", "Pt", "Pt", "Pt", "Pt", "Pt", "Pt", "Pt", "Pt", "Pt", "Pt", "Pt", "Pt", "Pt", "Pt", "Pt", "Pt", "Pt", "Pt", "Pt", "Pt", "Pt", "Pt", "Pt", "Pt", "Pt", "Pt", "Pt", "Pt", "Pt", "Pt", "Pt", "Pt", "Pt", "Pt", "Pt", "Pt", "Pt", "Pt", "Pt", "Pt", "Pt", "Pt", "Pt", "Pt", "Pt", "Pt", "Pt", "Pt", "Pt", "Pt", "Pt", "Pt", "Pt", "Pt", "Pt", "Pt", "Pt", "Pt", "Pt", "Pt", "Pt", "Pt", "Pt", "Pt", "Pt", "Pt", "Pt", "Pt", "Pt", "Pt", "Pt", "Pt", "Pt", "Pt", "Pt"], "cell": [[11.8194, 0.0, 0.0], [0.0, 11.8194, 0.0], [0.0, 0.0, 11.8194]], "positions": [[0.0, 0.0, 0.0], [0.0, 1.9699, 1.9699], [1.9699, 0.0, 1.9699], [1.9699, 1.9699, 0.0], [0.0, 0.0, 3.9398], [0.0, 1.9699, 5.9097], [1.9699, 0.0, 5.9097], [1.9699, 1.9699, 3.9398], [0.0, 0.0, 7.8796], [0.0, 1.9699, 9.8495], [1.9699, 0.0, 9.8495], [1.9699, 1.9699, 7.8796], [0.0, 3.9398, 0.0], [0.0, 5.9097, 1.9699], [1.9699, 3.9398, 1.9699], [1.9699, 5.9097, 0.0], [0.0, 3.9398, 3.9398], [0.0, 5.9097, 5.9097], [1.9699, 3.9398, 5.9097], [1.9699, 5.9097, 3.9398], [0.0, 3.9398, 7.8796], [0.0, 5.9097, 9.8495], [1.9699, 3.9398, 9.8495], [1.9699, 5.9097, 7.8796], [0.0, 7.8796, 0.0], [0.0, 9.8495, 1.9699], [1.9699, 7.8796, 1.9699], [1.9699, 9.8495, 0.0], [0.0, 7.8796, 3.9398], [0.0, 9.8495, 5.9097], [1.9699, 7.8796, 5.9097], [1.9699, 9.8495, 3.9398], [0.0, 7.8796, 7.8796], [0.0, 9.8495, 9.8495], [1.9699, 7.8796, 9.8495], [1.9699, 9.8495, 7.8796], [3.9398, 0.0, 0.0], [3.9398, 1.9699, 1.9699], [5.9097, 0.0, 1.9699], [5.9097, 1.9699, 0.0], [3.9398, 0.0, 3.9398], [3.9398, 1.9699, 5.9097], [5.9097, 0.0, 5.9097], [5.9097, 1.9699, 3.9398], [3.9398, 0.0, 7.8796], [3.9398, 1.9699, 9.8495], [5.9097, 0.0, 9.8495], [5.9097, 1.9699, 7.8796], [3.9398, 3.9398, 0.0], [3.9398, 5.9097, 1.9699], [5.9097, 3.9398, 1.9699], [5.9097, 5.9097, 0.0], [3.9398, 3.9398, 3.9398], [3.9398, 5.9097, 5.9097], [5.9097, 3.9398, 5.9097], [5.9097, 5.9097, 3.9398], [3.9398, 3.9398, 7.8796], [3.9398, 5.9097, 9.8495], [5.9097, 3.9398, 9.8495], [5.9097, 5.9097, 7.8796], [3.9398, 7.8796, 0.0], [3.9398, 9.8495, 1.9699], [5.9097, 7.8796, 1.9699], [5.9097, 9.8495, 0.0], [3.9398, 7.8796, 3.9398], [3.9398, 9.8495, 5.9097], [5.9097, 7.8796, 5.9097], [5.9097, 9.8495, 3.9398], [3.9398, 7.8796, 7.8796], [3.9398, 9.8495, 9.8495], [5.9097, 7.8796, 9.8495], [5.9097, 9.8495, 7.8796], [7.8796, 0.0, 0.0], [7.8796, 1.9699, 1.9699], [9.8495, 0.0, 1.9699], [9.8495, 1.9699, 0.0], [7.8796, 0.0, 3.9398], [7.8796, 1.9699, 5.9097], [9.8495, 0.0, 5.9097], [9.8495, 1.9699, 3.9398], [7.8796, 0.0, 7.8796], [7.8796, 1.9699, 9.8495], [9.8495, 0.0, 9.8495], [9.8495, 1.9699, 7.8796], [7.8796, 3.9398, 0.0], [7.8796, 5.9097, 1.9699], [9.8495, 3.9398, 1.9699], [9.8495, 5.9097, 0.0], [7.8796, 3.9398, 3.9398], [7.8796, 5.9097, 5.9097], [9.8495, 3.9398, 5.9097], [9.8495, 5.9097, 3.9398], [7.8796, 3.9398, 7.8796], [7.8796, 5.9097, 9.8495], [9.8495, 3.9398, 9.8495], [9.8495, 5.9097, 7.8796], [7.8796, 7.8796, 0.0], [7.8796, 9.8495, 1.9699], [9.8495, 7.8796, 1.9699], [9.8495, 9.8495, 0.0], [7.8796, 7.8796, 3.9398], [7.8796, 9.8495, 5.9097], [9.8495, 7.8796, 5.9097], [9.8495, 9.8495, 3.9398], [7.8796, 7.8796, 7.8796], [7.8796, 9.8495, 9.8495], [9.8495, 7.8796, 9.8495], [9.8495, 9.8495, 7.8796]]}, "relaxed_by_dft_angstrom": {"symbols": ["Pt", "Pt", "Pt", "Pt", "Pt", "Pt", "Pt", "Pt", "Pt", "Pt", "Pt", "Pt", "Pt", "Pt", "Pt", "Pt", "Pt", "Pt", "Pt", "Pt", "Pt", "Pt", "Pt", "Pt", "Pt", "Pt", "Pt", "Pt", "Pt", "Pt", "Pt", "Pt", "Pt", "Pt", "Pt", "Pt", "Pt", "Pt", "Pt", "Pt", "Pt", "Pt", "Pt", "Pt", "Pt", "Pt", "Pt", "Pt", "Pt", "Pt", "Pt", "Pt", "Pt", "Pt", "Pt", "Pt", "Pt", "Pt", "Pt", "Pt", "Pt", "Pt", "Pt", "Pt", "Pt", "Pt", "Pt", "Pt", "Pt", "Pt", "Pt", "Pt", "Pt", "Pt", "Pt", "Pt", "Pt", "Pt", "Pt", "Pt", "Pt", "Pt", "Pt", "Pt", "Pt", "Pt", "Pt", "Pt", "Pt", "Pt", "Pt", "Pt", "Pt", "Pt", "Pt", "Pt", "Pt", "Pt", "Pt", "Pt", "Pt", "Pt", "Pt", "Pt", "Pt", "Pt", "Pt", "Pt"], "cell": [[11.8194, 0.0, 0.0], [0.0, 11.8194, 0.0], [0.0, 0.0, 11.8194]], "positions": [[-0.0, -0.0, -0.0], [-0.0, 1.9699, 1.9699], [1.9699, -0.0, 1.9699], [1.9699, 1.9699, -0.0], [-0.0, -0.0, 3.9398], [-0.0, 1.9699, 5.9097], [1.9699, -0.0, 5.9097], [1.9699, 1.9699, 3.9398], [-0.0, -0.0, 7.8796], [-0.0, 1.9699, 9.8495], [1.9699, -0.0, 9.8495], [1.9699, 1.9699, 7.8796], [-0.0, 3.9398, -0.0], [-0.0, 5.9097, 1.9699], [1.9699, 3.9398, 1.9699], [1.9699, 5.9097, -0.0], [-0.0, 3.9398, 3.9398], [-0.0, 5.9097, 5.9097], [1.9699, 3.9398, 5.9097], [1.9699, 5.9097, 3.9398], [-0.0, 3.9398, 7.8796], [-0.0, 5.9097, 9.8495], [1.9699, 3.9398, 9.8495], [1.9699, 5.9097, 7.8796], [-0.0, 7.8796, -0.0], [-0.0, 9.8495, 1.9699], [1.9699, 7.8796, 1.9699], [1.9699, 9.8495, -0.0], [-0.0, 7.8796, 3.9398], [-0.0, 9.8495, 5.9097], [1.9699, 7.8796, 5.9097], [1.9699, 9.8495, 3.9398], [-0.0, 7.8796, 7.8796], [-0.0, 9.8495, 9.8495], [1.9699, 7.8796, 9.8495], [1.9699, 9.8495, 7.8796], [3.9398, -0.0, -0.0], [3.9398, 1.9699, 1.9699], [5.9097, -0.0, 1.9699], [5.9097, 1.9699, -0.0], [3.9398, -0.0, 3.9398], [3.9398, 1.9699, 5.9097], [5.9097, -0.0, 5.9097], [5.9097, 1.9699, 3.9398], [3.9398, -0.0, 7.8796], [3.9398, 1.9699, 9.8495], [5.9097, -0.0, 9.8495], [5.9097, 1.9699, 7.8796], [3.9398, 3.9398, -0.0], [3.9398, 5.9097, 1.9699], [5.9097, 3.9398, 1.9699], [5.9097, 5.9097, -0.0], [3.9398, 3.9398, 3.9398], [3.9398, 5.9097, 5.9097], [5.9097, 3.9398, 5.9097], [5.9097, 5.9097, 3.9398], [3.9398, 3.9398, 7.8796], [3.9398, 5.9097, 9.8495], [5.9097, 3.9398, 9.8495], [5.9097, 5.9097, 7.8796], [3.9398, 7.8796, -0.0], [3.9398, 9.8495, 1.9699], [5.9097, 7.8796, 1.9699], [5.9097, 9.8495, -0.0], [3.9398, 7.8796, 3.9398], [3.9398, 9.8495, 5.9097], [5.9097, 7.8796, 5.9097], [5.9097, 9.8495, 3.9398], [3.9398, 7.8796, 7.8796], [3.9398, 9.8495, 9.8495], [5.9097, 7.8796, 9.8495], [5.9097, 9.8495, 7.8796], [7.8796, -0.0, -0.0], [7.8796, 1.9699, 1.9699], [9.8495, -0.0, 1.9699], [9.8495, 1.9699, -0.0], [7.8796, -0.0, 3.9398], [7.8796, 1.9699, 5.9097], [9.8495, -0.0, 5.9097], [9.8495, 1.9699, 3.9398], [7.8796, -0.0, 7.8796], [7.8796, 1.9699, 9.8495], [9.8495, -0.0, 9.8495], [9.8495, 1.9699, 7.8796], [7.8796, 3.9398, -0.0], [7.8796, 5.9097, 1.9699], [9.8495, 3.9398, 1.9699], [9.8495, 5.9097, -0.0], [7.8796, 3.9398, 3.9398], [7.8796, 5.9097, 5.9097], [9.8495, 3.9398, 5.9097], [9.8495, 5.9097, 3.9398], [7.8796, 3.9398, 7.8796], [7.8796, 5.9097, 9.8495], [9.8495, 3.9398, 9.8495], [9.8495, 5.9097, 7.8796], [7.8796, 7.8796, -0.0], [7.8796, 9.8495, 1.9699], [9.8495, 7.8796, 1.9699], [9.8495, 9.8495, -0.0], [7.8796, 7.8796, 3.9398], [7.8796, 9.8495, 5.9097], [9.8495, 7.8796, 5.9097], [9.8495, 9.8495, 3.9398], [7.8796, 7.8796, 7.8796], [7.8796, 9.8495, 9.8495], [9.8495, 7.8796, 9.8495], [9.8495, 9.8495, 7.8796]]}}, {"cell": "grain with one Mo", "site": "in place of one Pt, 12 neighbours at 2.74 Å and the next at 3.96", "energy_from_the_grain_eV": 0.0, "k_mesh": [6, 6, 6], "energy_eV": -1346405.3548315768, "stress_GPa": [[-0.1962, -0.0, -0.0], [-0.0, -0.1962, -0.0], [-0.0, -0.0, -0.1962]], "total_site_moment_bohr_magnetons": 0.0, "start_made_by": "relaxation in the learned potential PET-OMat", "start_angstrom": {"symbols": ["Mo", "Pt", "Pt", "Pt", "Pt", "Pt", "Pt", "Pt", "Pt", "Pt", "Pt", "Pt", "Pt", "Pt", "Pt", "Pt", "Pt", "Pt", "Pt", "Pt", "Pt", "Pt", "Pt", "Pt", "Pt", "Pt", "Pt", "Pt", "Pt", "Pt", "Pt", "Pt", "Pt", "Pt", "Pt", "Pt", "Pt", "Pt", "Pt", "Pt", "Pt", "Pt", "Pt", "Pt", "Pt", "Pt", "Pt", "Pt", "Pt", "Pt", "Pt", "Pt", "Pt", "Pt", "Pt", "Pt", "Pt", "Pt", "Pt", "Pt", "Pt", "Pt", "Pt", "Pt", "Pt", "Pt", "Pt", "Pt", "Pt", "Pt", "Pt", "Pt", "Pt", "Pt", "Pt", "Pt", "Pt", "Pt", "Pt", "Pt", "Pt", "Pt", "Pt", "Pt", "Pt", "Pt", "Pt", "Pt", "Pt", "Pt", "Pt", "Pt", "Pt", "Pt", "Pt", "Pt", "Pt", "Pt", "Pt", "Pt", "Pt", "Pt", "Pt", "Pt", "Pt", "Pt", "Pt", "Pt"], "cell": [[11.8194, 0.0, 0.0], [0.0, 11.8194, 0.0], [0.0, 0.0, 11.8194]], "positions": [[0.001142, 0.002503, 0.005775], [0.001142, 1.938094, 1.941366], [1.936733, 0.002503, 1.941366], [1.936733, 1.938094, 0.005775], [0.001142, 0.002503, 3.955841], [0.001142, 1.977062, 5.915475], [1.9757, 0.002503, 5.915475], [1.964418, 1.96578, 3.936946], [0.001142, 0.002503, 7.875109], [0.001142, 1.938094, 9.889584], [1.936733, 0.002503, 9.889584], [1.964418, 1.96578, 7.894004], [0.001142, 3.952569, 0.005775], [0.001142, 5.912203, 1.980334], [1.964418, 3.933674, 1.969052], [1.9757, 5.912203, 0.005775], [0.001142, 3.938847, 3.942119], [0.001142, 5.912203, 5.915475], [1.96874, 3.940977, 5.915475], [1.96874, 5.912203, 3.944249], [0.001142, 3.938847, 7.888831], [0.001142, 5.912203, 9.850617], [1.964418, 3.933674, 9.861898], [1.96874, 5.912203, 7.886701], [0.001142, 7.871837, 0.005775], [0.001142, 9.886312, 1.941366], [1.964418, 7.890732, 1.969052], [1.936733, 9.886312, 0.005775], [0.001142, 7.885559, 3.942119], [0.001142, 9.847345, 5.915475], [1.96874, 7.883429, 5.915475], [1.964418, 9.858626, 3.936946], [0.001142, 7.885559, 7.888831], [0.001142, 9.886312, 9.889584], [1.964418, 7.890732, 9.861898], [1.964418, 9.858626, 7.894004], [3.951208, 0.002503, 0.005775], [3.932312, 1.96578, 1.969052], [5.910842, 0.002503, 1.980334], [5.910842, 1.977062, 0.005775], [3.937486, 0.002503, 3.942119], [3.939616, 1.970102, 5.915475], [5.910842, 0.002503, 5.915475], [5.910842, 1.970102, 3.944249], [3.937486, 0.002503, 7.888831], [3.932312, 1.96578, 9.861898], [5.910842, 0.002503, 9.850617], [5.910842, 1.970102, 7.886701], [3.937486, 3.938847, 0.005775], [3.939616, 5.912203, 1.973374], [5.910842, 3.940977, 1.973374], [5.910842, 5.912203, 0.005775], [3.936763, 3.938125, 3.941397], [3.939279, 5.912203, 5.915475], [5.910842, 3.94064, 5.915475], [5.910842, 5.912203, 3.943912], [3.936763, 3.938125, 7.889554], [3.939616, 5.912203, 9.857577], [5.910842, 3.940977, 9.857577], [5.910842, 5.912203, 7.887038], [3.937486, 7.885559, 0.005775], [3.932312, 9.858626, 1.969052], [5.910842, 7.883429, 1.973374], [5.910842, 9.847345, 0.005775], [3.936763, 7.886282, 3.941397], [3.939616, 9.854305, 5.915475], [5.910842, 7.883766, 5.915475], [5.910842, 9.854305, 3.944249], [3.936763, 7.886282, 7.889554], [3.932312, 9.858626, 9.861898], [5.910842, 7.883429, 9.857577], [5.910842, 9.854305, 7.886701], [7.870476, 0.002503, 0.005775], [7.889371, 1.96578, 1.969052], [9.884951, 0.002503, 1.941366], [9.884951, 1.938094, 0.005775], [7.884198, 0.002503, 3.942119], [7.882068, 1.970102, 5.915475], [9.845983, 0.002503, 5.915475], [9.857265, 1.96578, 3.936946], [7.884198, 0.002503, 7.888831], [7.889371, 1.96578, 9.861898], [9.884951, 0.002503, 9.889584], [9.857265, 1.96578, 7.894004], [7.884198, 3.938847, 0.005775], [7.882068, 5.912203, 1.973374], [9.857265, 3.933674, 1.969052], [9.845983, 5.912203, 0.005775], [7.88492, 3.938125, 3.941397], [7.882405, 5.912203, 5.915475], [9.852943, 3.940977, 5.915475], [9.852943, 5.912203, 3.944249], [7.88492, 3.938125, 7.889554], [7.882068, 5.912203, 9.857577], [9.857265, 3.933674, 9.861898], [9.852943, 5.912203, 7.886701], [7.884198, 7.885559, 0.005775], [7.889371, 9.858626, 1.969052], [9.857265, 7.890732, 1.969052], [9.884951, 9.886312, 0.005775], [7.88492, 7.886282, 3.941397], [7.882068, 9.854305, 5.915475], [9.852943, 7.883429, 5.915475], [9.857265, 9.858626, 3.936946], [7.88492, 7.886282, 7.889554], [7.889371, 9.858626, 9.861898], [9.857265, 7.890732, 9.861898], [9.857265, 9.858626, 7.894004]]}, "relaxed_by_dft_angstrom": {"symbols": ["Mo", "Pt", "Pt", "Pt", "Pt", "Pt", "Pt", "Pt", "Pt", "Pt", "Pt", "Pt", "Pt", "Pt", "Pt", "Pt", "Pt", "Pt", "Pt", "Pt", "Pt", "Pt", "Pt", "Pt", "Pt", "Pt", "Pt", "Pt", "Pt", "Pt", "Pt", "Pt", "Pt", "Pt", "Pt", "Pt", "Pt", "Pt", "Pt", "Pt", "Pt", "Pt", "Pt", "Pt", "Pt", "Pt", "Pt", "Pt", "Pt", "Pt", "Pt", "Pt", "Pt", "Pt", "Pt", "Pt", "Pt", "Pt", "Pt", "Pt", "Pt", "Pt", "Pt", "Pt", "Pt", "Pt", "Pt", "Pt", "Pt", "Pt", "Pt", "Pt", "Pt", "Pt", "Pt", "Pt", "Pt", "Pt", "Pt", "Pt", "Pt", "Pt", "Pt", "Pt", "Pt", "Pt", "Pt", "Pt", "Pt", "Pt", "Pt", "Pt", "Pt", "Pt", "Pt", "Pt", "Pt", "Pt", "Pt", "Pt", "Pt", "Pt", "Pt", "Pt", "Pt", "Pt", "Pt", "Pt"], "cell": [[11.8194, 0.0, 0.0], [0.0, 11.8194, 0.0], [0.0, 0.0, 11.8194]], "positions": [[0.001142, 0.002503, 0.005775], [0.001142, 1.940605, 1.943877], [1.939244, 0.002503, 1.943877], [1.939244, 1.940605, 0.005775], [0.001142, 0.002503, 3.96745], [0.001142, 1.979583, 5.915475], [1.978221, 0.002503, 5.915475], [1.96449, 1.965852, 3.936784], [0.001142, 0.002503, 7.8635], [0.001142, 1.940605, 9.887073], [1.939244, 0.002503, 9.887073], [1.96449, 1.965852, 7.894166], [0.001142, 3.964178, 0.005775], [0.001142, 5.912203, 1.982855], [1.96449, 3.933512, 1.969124], [1.978221, 5.912203, 0.005775], [0.001142, 3.94002, 3.943292], [0.001142, 5.912203, 5.915475], [1.969894, 3.940639, 5.915475], [1.969894, 5.912203, 3.943911], [0.001142, 3.94002, 7.887658], [0.001142, 5.912203, 9.848096], [1.96449, 3.933512, 9.861826], [1.969894, 5.912203, 7.887039], [0.001142, 7.860228, 0.005775], [0.001142, 9.883801, 1.943877], [1.96449, 7.890894, 1.969124], [1.939244, 9.883801, 0.005775], [0.001142, 7.884386, 3.943292], [0.001142, 9.844824, 5.915475], [1.969894, 7.883767, 5.915475], [1.96449, 9.858554, 3.936784], [0.001142, 7.884386, 7.887658], [0.001142, 9.883801, 9.887073], [1.96449, 7.890894, 9.861826], [1.96449, 9.858554, 7.894166], [3.962817, 0.002503, 0.005775], [3.932151, 1.965852, 1.969124], [5.910842, 0.002503, 1.982855], [5.910842, 1.979583, 0.005775], [3.938659, 0.002503, 3.943292], [3.939278, 1.971255, 5.915475], [5.910842, 0.002503, 5.915475], [5.910842, 1.971255, 3.943911], [3.938659, 0.002503, 7.887658], [3.932151, 1.965852, 9.861826], [5.910842, 0.002503, 9.848096], [5.910842, 1.971255, 7.887039], [3.938659, 3.94002, 0.005775], [3.939278, 5.912203, 1.974527], [5.910842, 3.940639, 1.974527], [5.910842, 5.912203, 0.005775], [3.936634, 3.937996, 3.941268], [3.938883, 5.912203, 5.915475], [5.910842, 3.940244, 5.915475], [5.910842, 5.912203, 3.943516], [3.936634, 3.937996, 7.889683], [3.939278, 5.912203, 9.856423], [5.910842, 3.940639, 9.856423], [5.910842, 5.912203, 7.887434], [3.938659, 7.884386, 0.005775], [3.932151, 9.858554, 1.969124], [5.910842, 7.883767, 1.974527], [5.910842, 9.844824, 0.005775], [3.936634, 7.886411, 3.941268], [3.939278, 9.853151, 5.915475], [5.910842, 7.884162, 5.915475], [5.910842, 9.853151, 3.943911], [3.936634, 7.886411, 7.889683], [3.932151, 9.858554, 9.861826], [5.910842, 7.883767, 9.856423], [5.910842, 9.853151, 7.887039], [7.858867, 0.002503, 0.005775], [7.889533, 1.965852, 1.969124], [9.88244, 0.002503, 1.943877], [9.88244, 1.940605, 0.005775], [7.883025, 0.002503, 3.943292], [7.882405, 1.971255, 5.915475], [9.843462, 0.002503, 5.915475], [9.857193, 1.965852, 3.936784], [7.883025, 0.002503, 7.887658], [7.889533, 1.965852, 9.861826], [9.88244, 0.002503, 9.887073], [9.857193, 1.965852, 7.894166], [7.883025, 3.94002, 0.005775], [7.882405, 5.912203, 1.974527], [9.857193, 3.933512, 1.969124], [9.843462, 5.912203, 0.005775], [7.885049, 3.937996, 3.941268], [7.882801, 5.912203, 5.915475], [9.85179, 3.940639, 5.915475], [9.85179, 5.912203, 3.943911], [7.885049, 3.937996, 7.889683], [7.882405, 5.912203, 9.856423], [9.857193, 3.933512, 9.861826], [9.85179, 5.912203, 7.887039], [7.883025, 7.884386, 0.005775], [7.889533, 9.858554, 1.969124], [9.857193, 7.890894, 1.969124], [9.88244, 9.883801, 0.005775], [7.885049, 7.886411, 3.941268], [7.882405, 9.853151, 5.915475], [9.85179, 7.883767, 5.915475], [9.857193, 9.858554, 3.936784], [7.885049, 7.886411, 7.889683], [7.889533, 9.858554, 9.861826], [9.857193, 7.890894, 9.861826], [9.857193, 9.858554, 7.894166]]}}, {"cell": "clean Σ5(210) tilt boundary", "k_mesh": [4, 4, 2], "energy_eV": -1103228.8338448205, "stress_GPa": [[5.284, 0.005, -0.0001], [0.005, 3.7323, -0.0756], [-0.0001, -0.0756, -1.5503]], "total_site_moment_bohr_magnetons": 0.0, "start_made_by": "relaxation in the learned potential PET-OMat", "start_angstrom": {"symbols": ["Pt", "Pt", "Pt", "Pt", "Pt", "Pt", "Pt", "Pt", "Pt", "Pt", "Pt", "Pt", "Pt", "Pt", "Pt", "Pt", "Pt", "Pt", "Pt", "Pt", "Pt", "Pt", "Pt", "Pt", "Pt", "Pt", "Pt", "Pt", "Pt", "Pt", "Pt", "Pt", "Pt", "Pt", "Pt", "Pt", "Pt", "Pt", "Pt", "Pt", "Pt", "Pt", "Pt", "Pt", "Pt", "Pt", "Pt", "Pt", "Pt", "Pt", "Pt", "Pt", "Pt", "Pt", "Pt", "Pt", "Pt", "Pt", "Pt", "Pt", "Pt", "Pt", "Pt", "Pt", "Pt", "Pt", "Pt", "Pt", "Pt", "Pt", "Pt", "Pt", "Pt", "Pt", "Pt", "Pt", "Pt", "Pt", "Pt", "Pt", "Pt", "Pt", "Pt", "Pt", "Pt", "Pt", "Pt", "Pt"], "cell": [[7.8796, 0.0, 0.0], [0.0, 8.809661, 0.0], [1.9699, 1.321449, 20.163874]], "positions": [[4.420425, 8.940608, 15.567156], [6.389138, 1.971275, 16.802819], [4.419363, 3.713237, 17.410833], [4.419332, 9.838997, 18.395701], [6.389177, 2.865525, 19.31274], [0.479443, 7.724606, 0.01131], [2.449308, 0.690646, 0.873755], [4.419154, 2.526835, 1.790793], [4.419123, 8.652595, 2.775661], [2.449347, 1.584896, 3.383676], [2.44816, 7.830054, 4.619339], [2.450258, 1.742711, 14.331318], [4.420389, 3.486267, 13.748027], [2.449947, 5.22453, 12.743186], [2.449637, 2.652631, 11.829232], [4.419395, 4.417099, 10.988842], [8.359043, 1.778086, 10.093247], [2.449191, 3.543902, 9.197652], [4.418948, 5.308371, 8.357262], [4.418639, 2.736472, 7.443308], [2.448196, 4.474734, 6.438467], [2.448428, 1.81346, 5.855177], [6.390325, 4.535777, 15.567156], [8.359038, 6.376106, 16.802819], [6.389263, 8.118067, 17.410833], [6.389232, 5.434167, 18.395701], [8.359077, 7.270356, 19.31274], [2.449343, 3.319776, 0.01131], [4.419208, 5.095476, 0.873755], [6.389054, 6.931665, 1.790793], [6.389023, 4.247765, 2.775661], [4.419247, 5.989726, 3.383676], [4.41806, 3.425224, 4.619339], [4.420158, 6.147541, 14.331318], [6.390289, 7.891098, 13.748027], [4.419847, 9.62936, 12.743186], [4.419537, 7.057461, 11.829232], [6.389295, 8.82193, 10.988842], [2.449343, 6.182916, 10.093247], [4.419091, 7.948732, 9.197652], [6.388848, 0.90354, 8.357262], [6.388539, 7.141302, 7.443308], [4.418096, 8.879565, 6.438467], [4.418328, 6.21829, 5.855177], [8.360225, 8.940608, 15.567156], [2.449338, 1.971275, 16.802819], [8.359163, 3.713237, 17.410833], [8.359132, 9.838997, 18.395701], [2.449377, 2.865525, 19.31274], [4.419243, 7.724606, 0.01131], [6.389108, 0.690646, 0.873755], [0.479354, 2.526835, 1.790793], [0.479323, 8.652595, 2.775661], [6.389147, 1.584896, 3.383676], [6.38796, 7.830054, 4.619339], [6.390058, 1.742711, 14.331318], [8.360189, 3.486267, 13.748027], [6.389747, 5.22453, 12.743186], [6.389437, 2.652631, 11.829232], [8.359195, 4.417099, 10.988842], [4.419243, 1.778086, 10.093247], [6.388991, 3.543902, 9.197652], [8.358748, 5.308371, 8.357262], [8.358439, 2.736472, 7.443308], [6.387996, 4.474734, 6.438467], [6.388228, 1.81346, 5.855177], [2.450525, 4.535777, 15.567156], [4.419238, 6.376106, 16.802819], [2.449463, 8.118067, 17.410833], [2.449432, 5.434167, 18.395701], [4.419277, 7.270356, 19.31274], [6.389143, 3.319776, 0.01131], [0.479408, 5.095476, 0.873755], [2.449254, 6.931665, 1.790793], [2.449223, 4.247765, 2.775661], [0.479447, 5.989726, 3.383676], [0.47826, 3.425224, 4.619339], [8.359958, 6.147541, 14.331318], [2.450489, 7.891098, 13.748027], [8.359647, 9.62936, 12.743186], [8.359337, 7.057461, 11.829232], [2.449495, 8.82193, 10.988842], [6.389143, 6.182916, 10.093247], [8.358891, 7.948732, 9.197652], [2.449048, 0.90354, 8.357262], [2.448739, 7.141302, 7.443308], [8.357896, 8.879565, 6.438467], [8.358128, 6.21829, 5.855177]]}, "relaxed_by_dft_angstrom": {"symbols": ["Pt", "Pt", "Pt", "Pt", "Pt", "Pt", "Pt", "Pt", "Pt", "Pt", "Pt", "Pt", "Pt", "Pt", "Pt", "Pt", "Pt", "Pt", "Pt", "Pt", "Pt", "Pt", "Pt", "Pt", "Pt", "Pt", "Pt", "Pt", "Pt", "Pt", "Pt", "Pt", "Pt", "Pt", "Pt", "Pt", "Pt", "Pt", "Pt", "Pt", "Pt", "Pt", "Pt", "Pt", "Pt", "Pt", "Pt", "Pt", "Pt", "Pt", "Pt", "Pt", "Pt", "Pt", "Pt", "Pt", "Pt", "Pt", "Pt", "Pt", "Pt", "Pt", "Pt", "Pt", "Pt", "Pt", "Pt", "Pt", "Pt", "Pt", "Pt", "Pt", "Pt", "Pt", "Pt", "Pt", "Pt", "Pt", "Pt", "Pt", "Pt", "Pt", "Pt", "Pt", "Pt", "Pt", "Pt", "Pt"], "cell": [[7.8796, 0.0, 0.0], [0.0, 8.809661, 0.0], [1.9699, 1.321449, 20.163874]], "positions": [[4.418885, 8.900562, 15.565268], [6.38922, 1.964491, 16.80086], [4.419169, 3.714616, 17.413106], [4.419176, 9.846449, 18.402788], [6.389084, 2.867283, 19.309547], [0.479443, 7.724607, 0.01131], [2.449401, 0.688888, 0.876948], [4.41931, 2.519383, 1.783707], [4.419316, 8.651215, 2.773388], [2.449265, 1.59168, 3.385634], [2.449701, 7.8701, 4.621226], [2.449333, 1.714236, 14.336395], [4.419274, 3.464528, 13.737968], [2.449259, 5.21137, 12.732208], [2.449268, 2.638514, 11.83629], [4.41917, 4.408812, 10.97956], [8.359043, 1.778085, 10.093247], [2.449416, 3.552189, 9.206934], [4.419317, 5.322488, 8.350204], [4.419327, 2.749631, 7.454286], [2.449311, 4.496473, 6.448527], [2.449353, 1.841935, 5.8501], [6.388785, 4.495732, 15.565268], [8.35912, 6.369321, 16.80086], [6.389069, 8.119447, 17.413106], [6.389076, 5.441619, 18.402788], [8.358984, 7.272113, 19.309547], [2.449343, 3.319776, 0.01131], [4.419301, 5.093718, 0.876948], [6.38921, 6.924213, 1.783707], [6.389216, 4.246385, 2.773388], [4.419165, 5.99651, 3.385634], [4.419601, 3.465269, 4.621226], [4.419233, 6.119067, 14.336395], [6.389174, 7.869359, 13.737968], [4.419159, 9.616201, 12.732208], [4.419168, 7.043344, 11.83629], [6.38907, 8.813643, 10.97956], [2.449343, 6.182916, 10.093247], [4.419316, 7.95702, 9.206934], [6.389217, 0.917657, 8.350204], [6.389227, 7.154462, 7.454286], [4.419211, 8.901304, 6.448527], [4.419253, 6.246765, 5.8501], [8.358685, 8.900562, 15.565268], [2.44942, 1.964491, 16.80086], [8.358969, 3.714616, 17.413106], [8.358976, 9.846449, 18.402788], [2.449284, 2.867283, 19.309547], [4.419243, 7.724607, 0.01131], [6.389201, 0.688888, 0.876948], [0.47951, 2.519383, 1.783707], [0.479516, 8.651215, 2.773388], [6.389065, 1.59168, 3.385634], [6.389501, 7.8701, 4.621226], [6.389133, 1.714236, 14.336395], [8.359074, 3.464528, 13.737968], [6.389059, 5.21137, 12.732208], [6.389068, 2.638514, 11.83629], [8.35897, 4.408812, 10.97956], [4.419243, 1.778085, 10.093247], [6.389216, 3.552189, 9.206934], [8.359117, 5.322488, 8.350204], [8.359127, 2.749631, 7.454286], [6.389111, 4.496473, 6.448527], [6.389153, 1.841935, 5.8501], [2.448985, 4.495732, 15.565268], [4.41932, 6.369321, 16.80086], [2.449269, 8.119447, 17.413106], [2.449276, 5.441619, 18.402788], [4.419184, 7.272113, 19.309547], [6.389143, 3.319776, 0.01131], [0.479501, 5.093718, 0.876948], [2.44941, 6.924213, 1.783707], [2.449416, 4.246385, 2.773388], [0.479365, 5.99651, 3.385634], [0.479801, 3.465269, 4.621226], [8.359033, 6.119067, 14.336395], [2.449374, 7.869359, 13.737968], [8.358959, 9.616201, 12.732208], [8.358968, 7.043344, 11.83629], [2.44927, 8.813643, 10.97956], [6.389143, 6.182916, 10.093247], [8.359116, 7.95702, 9.206934], [2.449417, 0.917657, 8.350204], [2.449427, 7.154462, 7.454286], [8.359011, 8.901304, 6.448527], [8.359053, 6.246765, 5.8501]]}}, {"cell": "Σ5(210) tilt boundary with one Mo", "site": "in place of one Pt, 0.0 Å from site 1, 10 neighbours at 2.39–3.07 Å and the next at 3.75", "energy_from_the_grain_eV": -0.12, "k_mesh": [4, 4, 2], "energy_eV": -1095661.501849143, "stress_GPa": [[5.2154, 0.001, -0.0061], [0.001, 3.8506, 0.0014], [-0.0061, 0.0014, -1.4435]], "total_site_moment_bohr_magnetons": 0.0, "start_made_by": "relaxation in the learned potential PET-OMat", "start_angstrom": {"symbols": ["Pt", "Pt", "Pt", "Pt", "Pt", "Pt", "Pt", "Pt", "Pt", "Pt", "Pt", "Pt", "Pt", "Pt", "Pt", "Pt", "Pt", "Pt", "Pt", "Pt", "Pt", "Mo", "Pt", "Pt", "Pt", "Pt", "Pt", "Pt", "Pt", "Pt", "Pt", "Pt", "Pt", "Pt", "Pt", "Pt", "Pt", "Pt", "Pt", "Pt", "Pt", "Pt", "Pt", "Pt", "Pt", "Pt", "Pt", "Pt", "Pt", "Pt", "Pt", "Pt", "Pt", "Pt", "Pt", "Pt", "Pt", "Pt", "Pt", "Pt", "Pt", "Pt", "Pt", "Pt", "Pt", "Pt", "Pt", "Pt", "Pt", "Pt", "Pt", "Pt", "Pt", "Pt", "Pt", "Pt", "Pt", "Pt", "Pt", "Pt", "Pt", "Pt", "Pt", "Pt", "Pt", "Pt", "Pt", "Pt"], "cell": [[7.8796, 0.0, 0.0], [0.0, 8.809661, 0.0], [1.9699, 1.321449, 20.163874]], "positions": [[4.420639, 8.906211, 15.57216], [6.402693, 1.98612, 16.801602], [4.421943, 3.72942, 17.414373], [4.422349, 9.865149, 18.393414], [6.383012, 2.886899, 19.316733], [0.488252, 7.753495, 0.026127], [2.451728, 0.711135, 0.898163], [4.402233, 2.544603, 1.786724], [4.422171, 8.697548, 2.788879], [2.451271, 1.616332, 3.484095], [2.448148, 7.899258, 4.65075], [2.449207, 1.703157, 14.346615], [4.418546, 3.454253, 13.754981], [2.446765, 5.204027, 12.750839], [2.447179, 2.618865, 11.848706], [4.404035, 4.398351, 11.010081], [8.361256, 1.767895, 10.081079], [2.447753, 3.537269, 9.227655], [4.410047, 5.267898, 8.363223], [4.3786, 2.69621, 7.412623], [2.447764, 4.4206, 6.402036], [2.448075, 1.888857, 5.87819], [6.387977, 4.504842, 15.571744], [8.361248, 6.395822, 16.806575], [6.390477, 8.141542, 17.422808], [6.388933, 5.462535, 18.403596], [8.361736, 7.297268, 19.320076], [2.452052, 3.341952, 0.011509], [4.40597, 5.120091, 0.876859], [6.391518, 6.954507, 1.793085], [6.390834, 4.294852, 2.726432], [4.43398, 6.029687, 3.391051], [4.397574, 3.439993, 4.648109], [4.416599, 6.114911, 14.341101], [6.38832, 7.86226, 13.735621], [4.416191, 9.607583, 12.72868], [4.417074, 7.03903, 11.839949], [6.387541, 8.802766, 10.9648], [2.447269, 6.170989, 10.106152], [4.415873, 7.937014, 9.19929], [6.387777, 0.897449, 8.332954], [6.387703, 7.10603, 7.476827], [4.347309, 8.911449, 6.432297], [4.423651, 6.22828, 5.863733], [8.354989, 8.912314, 15.575396], [2.441727, 1.985585, 16.808863], [8.360198, 3.739458, 17.425739], [8.36038, 9.868274, 18.417826], [2.460443, 2.888175, 19.319432], [4.415434, 7.753469, 0.026778], [6.391582, 0.716152, 0.88045], [0.499794, 2.544959, 1.787103], [0.479529, 8.697395, 2.789106], [6.390842, 1.668098, 3.361784], [6.388746, 7.913262, 4.6685], [6.384115, 1.700189, 14.335944], [8.355249, 3.452129, 13.754966], [6.387232, 5.204174, 12.738038], [6.387542, 2.629602, 11.834458], [8.370048, 4.398317, 11.00986], [4.413737, 1.76787, 10.081589], [6.387621, 3.529536, 9.224069], [8.365274, 5.267603, 8.363275], [8.397659, 2.695788, 7.412215], [6.388817, 4.44857, 6.486719], [6.386793, 1.781454, 5.825572], [2.447419, 4.502998, 15.576986], [4.422938, 6.387386, 16.804839], [2.451986, 8.141409, 17.422045], [2.453756, 5.463069, 18.403592], [4.421878, 7.300337, 19.312371], [6.391108, 3.348102, 0.003948], [0.498129, 5.119963, 0.876989], [2.451057, 6.953725, 1.805472], [2.451256, 4.282175, 2.782615], [0.468944, 6.0287, 3.391838], [0.501935, 3.437449, 4.647694], [8.356472, 6.112133, 14.342916], [2.445799, 7.863172, 13.759111], [8.357806, 9.609169, 12.730157], [8.357444, 7.039796, 11.84103], [2.446945, 8.803099, 10.978819], [6.387741, 6.155207, 10.098535], [8.359105, 7.936861, 9.199037], [2.447893, 0.900584, 8.305146], [2.44828, 7.097599, 7.476822], [8.427712, 8.911085, 6.43313], [8.352035, 6.228709, 5.864135]]}, "relaxed_by_dft_angstrom": {"symbols": ["Pt", "Pt", "Pt", "Pt", "Pt", "Pt", "Pt", "Pt", "Pt", "Pt", "Pt", "Pt", "Pt", "Pt", "Pt", "Pt", "Pt", "Pt", "Pt", "Pt", "Pt", "Mo", "Pt", "Pt", "Pt", "Pt", "Pt", "Pt", "Pt", "Pt", "Pt", "Pt", "Pt", "Pt", "Pt", "Pt", "Pt", "Pt", "Pt", "Pt", "Pt", "Pt", "Pt", "Pt", "Pt", "Pt", "Pt", "Pt", "Pt", "Pt", "Pt", "Pt", "Pt", "Pt", "Pt", "Pt", "Pt", "Pt", "Pt", "Pt", "Pt", "Pt", "Pt", "Pt", "Pt", "Pt", "Pt", "Pt", "Pt", "Pt", "Pt", "Pt", "Pt", "Pt", "Pt", "Pt", "Pt", "Pt", "Pt", "Pt", "Pt", "Pt", "Pt", "Pt", "Pt", "Pt", "Pt", "Pt"], "cell": [[7.8796, 0.0, 0.0], [0.0, 8.809661, 0.0], [1.9699, 1.321449, 20.163874]], "positions": [[4.421134, 8.888152, 15.563951], [6.397231, 1.981241, 16.804828], [4.422094, 3.726233, 17.417647], [4.421854, 9.860872, 18.389776], [6.380881, 2.887227, 19.316911], [0.487594, 7.755393, 0.0174], [2.451052, 0.71561, 0.89816], [4.402777, 2.549971, 1.791054], [4.420715, 8.701565, 2.780106], [2.450611, 1.619013, 3.487811], [2.449231, 7.882259, 4.64287], [2.450108, 1.694625, 14.348758], [4.416717, 3.448399, 13.761652], [2.44759, 5.199803, 12.757413], [2.447221, 2.619765, 11.851454], [4.406159, 4.398481, 11.018078], [8.367753, 1.771173, 10.076769], [2.447876, 3.541528, 9.228379], [4.411694, 5.265432, 8.372087], [4.374538, 2.694841, 7.401606], [2.448948, 4.423911, 6.392281], [2.448511, 1.89412, 5.862469], [6.390849, 4.494642, 15.569065], [8.361423, 6.385499, 16.80855], [6.39014, 8.135694, 17.416239], [6.386484, 5.460881, 18.40662], [8.360576, 7.297342, 19.314424], [2.451252, 3.344592, 0.019428], [4.40904, 5.127335, 0.879541], [6.390489, 6.962677, 1.781173], [6.390811, 4.297587, 2.723524], [4.437853, 6.03732, 3.396134], [4.426296, 3.470664, 4.658914], [4.41613, 6.111052, 14.341763], [6.389626, 7.858928, 13.734732], [4.41674, 9.607665, 12.726816], [4.416854, 7.039354, 11.840898], [6.387865, 8.807008, 10.9663], [2.447242, 6.169063, 10.109805], [4.415673, 7.939229, 9.198355], [6.387928, 0.897642, 8.337118], [6.387994, 7.110248, 7.482005], [4.350583, 8.900467, 6.413586], [4.425551, 6.227679, 5.873748], [8.356137, 8.895578, 15.568662], [2.445528, 1.982786, 16.81071], [8.358721, 3.733338, 17.430868], [8.360083, 9.866314, 18.412461], [2.460896, 2.888369, 19.319469], [4.414513, 7.755463, 0.01743], [6.390685, 0.726674, 0.8804], [0.49908, 2.550289, 1.79238], [0.479959, 8.701875, 2.780049], [6.389896, 1.671792, 3.373105], [6.389353, 7.919383, 4.651431], [6.384653, 1.69454, 14.338472], [8.358476, 3.445622, 13.762063], [6.387457, 5.198058, 12.744482], [6.387831, 2.623963, 11.835386], [8.368718, 4.39862, 11.018236], [4.407521, 1.770937, 10.077635], [6.387517, 3.527129, 9.230073], [8.36392, 5.26552, 8.371808], [8.401691, 2.695163, 7.401281], [6.3879, 4.452604, 6.497152], [6.388321, 1.783809, 5.841789], [2.446464, 4.503676, 15.583737], [4.421411, 6.378508, 16.807058], [2.451038, 8.138077, 17.417233], [2.455866, 5.461799, 18.407693], [4.421321, 7.300121, 19.312962], [6.390734, 3.350659, 0.002402], [0.493049, 5.127242, 0.879441], [2.451019, 6.955471, 1.804702], [2.450639, 4.285259, 2.786487], [0.463873, 6.03794, 3.396067], [0.473, 3.471024, 4.659543], [8.358434, 6.107136, 14.343339], [2.445762, 7.859297, 13.750946], [8.358135, 9.609444, 12.728425], [8.358021, 7.040324, 11.842591], [2.447363, 8.80427, 10.970612], [6.388116, 6.160288, 10.106854], [8.36006, 7.939178, 9.198131], [2.44833, 0.899865, 8.286261], [2.448466, 7.092032, 7.479414], [8.42632, 8.90067, 6.413831], [8.350692, 6.227218, 5.87394]]}}, {"cell": "Σ5(210) tilt boundary with one Mo", "site": "in place of one Pt, 0.1 Å from site 8, 12 neighbours at 2.66–2.80 Å and the next at 3.94", "energy_from_the_grain_eV": -0.058, "k_mesh": [4, 4, 2], "energy_eV": -1095661.4385237012, "stress_GPa": [[5.1222, -0.0021, 0.0042], [-0.0021, 3.5275, -0.1708], [0.0042, -0.1708, -1.2059]], "total_site_moment_bohr_magnetons": 0.0, "start_made_by": "relaxation in the learned potential PET-OMat", "start_angstrom": {"symbols": ["Pt", "Pt", "Pt", "Pt", "Pt", "Pt", "Pt", "Pt", "Pt", "Pt", "Pt", "Pt", "Pt", "Pt", "Mo", "Pt", "Pt", "Pt", "Pt", "Pt", "Pt", "Pt", "Pt", "Pt", "Pt", "Pt", "Pt", "Pt", "Pt", "Pt", "Pt", "Pt", "Pt", "Pt", "Pt", "Pt", "Pt", "Pt", "Pt", "Pt", "Pt", "Pt", "Pt", "Pt", "Pt", "Pt", "Pt", "Pt", "Pt", "Pt", "Pt", "Pt", "Pt", "Pt", "Pt", "Pt", "Pt", "Pt", "Pt", "Pt", "Pt", "Pt", "Pt", "Pt", "Pt", "Pt", "Pt", "Pt", "Pt", "Pt", "Pt", "Pt", "Pt", "Pt", "Pt", "Pt", "Pt", "Pt", "Pt", "Pt", "Pt", "Pt", "Pt", "Pt", "Pt", "Pt", "Pt", "Pt"], "cell": [[7.8796, 0.0, 0.0], [0.0, 8.809661, 0.0], [1.9699, 1.321449, 20.163874]], "positions": [[4.434329, 8.877101, 15.530759], [6.394416, 2.039058, 16.790816], [4.44004, 3.811435, 17.420762], [4.417795, 9.929505, 18.386884], [6.395952, 2.94318, 19.305202], [0.483823, 7.799687, 0.004062], [2.461451, 0.755964, 0.872878], [4.423907, 2.591967, 1.788426], [4.427841, 8.723362, 2.772739], [2.454863, 1.650697, 3.379447], [2.450295, 7.85596, 4.617352], [2.44458, 1.583842, 14.355715], [4.363739, 3.37466, 13.704287], [2.445601, 5.109068, 12.725777], [2.444821, 2.59054, 11.845601], [4.376949, 4.319393, 11.00934], [8.394645, 1.737028, 10.133439], [2.445666, 3.477611, 9.256078], [4.418969, 5.272219, 8.380713], [4.416907, 2.682629, 7.476198], [2.446221, 4.442052, 6.495376], [2.445374, 1.810794, 5.84388], [6.387062, 4.51955, 15.566716], [8.382486, 6.457786, 16.799034], [6.392343, 8.201903, 17.412285], [6.393403, 5.532387, 18.400972], [8.367132, 7.351037, 19.308117], [2.456455, 3.394472, 0.02121], [4.424072, 5.165641, 0.88243], [6.394251, 6.991727, 1.782979], [6.39201, 4.324539, 2.791272], [4.418444, 6.073257, 3.389952], [4.42464, 3.483481, 4.639909], [4.415523, 6.027427, 14.3451], [6.386386, 7.802911, 13.731102], [4.383081, 9.596826, 12.711262], [4.40629, 6.990678, 11.849157], [6.384992, 8.762411, 10.98417], [2.445362, 6.134881, 10.099757], [4.402369, 7.92543, 9.213095], [6.384749, 0.870815, 8.365575], [6.385822, 7.114069, 7.47531], [4.400473, 8.835461, 6.431056], [4.428712, 6.172974, 5.863847], [8.338559, 8.876881, 15.530597], [2.456686, 2.105795, 16.800432], [8.346407, 3.810901, 17.419391], [8.369834, 9.929659, 18.386532], [2.453172, 2.946494, 19.327705], [4.424765, 7.795609, 0.001613], [6.387862, 0.755863, 0.876586], [0.483771, 2.590909, 1.792145], [0.479248, 8.724613, 2.772217], [6.393637, 1.666771, 3.387096], [6.388153, 7.874747, 4.630912], [6.384945, 1.655147, 14.334354], [8.406996, 3.375458, 13.705541], [6.385814, 5.149118, 12.728611], [6.385388, 2.582335, 11.847673], [8.394055, 4.31928, 11.009727], [4.375353, 1.736946, 10.134399], [6.385143, 3.49483, 9.244562], [8.352447, 5.271721, 8.380721], [8.354269, 2.682617, 7.476213], [6.385964, 4.425835, 6.500588], [6.386011, 1.771932, 5.8602], [2.447286, 4.543391, 15.594125], [4.405604, 6.457677, 16.798206], [2.45239, 8.237982, 17.391959], [2.453572, 5.521392, 18.416911], [4.420549, 7.350506, 19.307459], [6.391872, 3.395705, 0.021752], [0.484323, 5.16505, 0.885424], [2.452786, 6.993492, 1.777506], [2.453843, 4.315219, 2.791591], [0.489383, 6.074787, 3.391117], [0.472947, 3.484289, 4.638053], [8.356312, 6.028025, 14.34578], [2.446227, 7.776255, 13.750448], [8.38779, 9.597369, 12.710874], [8.364544, 6.990734, 11.84947], [2.445214, 8.791822, 10.997234], [6.385935, 6.136606, 10.114256], [8.36758, 7.925457, 9.213246], [2.445219, 0.86302, 8.333809], [2.446037, 7.091872, 7.454988], [8.371663, 8.83516, 6.430677], [8.342862, 6.172809, 5.864535]]}, "relaxed_by_dft_angstrom": {"symbols": ["Pt", "Pt", "Pt", "Pt", "Pt", "Pt", "Pt", "Pt", "Pt", "Pt", "Pt", "Pt", "Pt", "Pt", "Mo", "Pt", "Pt", "Pt", "Pt", "Pt", "Pt", "Pt", "Pt", "Pt", "Pt", "Pt", "Pt", "Pt", "Pt", "Pt", "Pt", "Pt", "Pt", "Pt", "Pt", "Pt", "Pt", "Pt", "Pt", "Pt", "Pt", "Pt", "Pt", "Pt", "Pt", "Pt", "Pt", "Pt", "Pt", "Pt", "Pt", "Pt", "Pt", "Pt", "Pt", "Pt", "Pt", "Pt", "Pt", "Pt", "Pt", "Pt", "Pt", "Pt", "Pt", "Pt", "Pt", "Pt", "Pt", "Pt", "Pt", "Pt", "Pt", "Pt", "Pt", "Pt", "Pt", "Pt", "Pt", "Pt", "Pt", "Pt", "Pt", "Pt", "Pt", "Pt", "Pt", "Pt"], "cell": [[7.8796, 0.0, 0.0], [0.0, 8.809661, 0.0], [1.9699, 1.321449, 20.163874]], "positions": [[4.426766, 8.865652, 15.517853], [6.393246, 2.049143, 16.787314], [4.433953, 3.799786, 17.422123], [4.418191, 9.921385, 18.378004], [6.39451, 2.938692, 19.306126], [0.482193, 7.798516, -0.002757], [2.457576, 0.75971, 0.868738], [4.424731, 2.596623, 1.787528], [4.42634, 8.731176, 2.760723], [2.455054, 1.663454, 3.375323], [2.451062, 7.858975, 4.607629], [2.446861, 1.591198, 14.347703], [4.379902, 3.375595, 13.730959], [2.446732, 5.090391, 12.744408], [2.446398, 2.581464, 11.872473], [4.377716, 4.317428, 11.025277], [8.393289, 1.734295, 10.128965], [2.445865, 3.473802, 9.267157], [4.418235, 5.273495, 8.394775], [4.414378, 2.682881, 7.478265], [2.445988, 4.431124, 6.504161], [2.445678, 1.798201, 5.840227], [6.388939, 4.546709, 15.571427], [8.367349, 6.449383, 16.807527], [6.391461, 8.203505, 17.403475], [6.392279, 5.526482, 18.410615], [8.363946, 7.349641, 19.311142], [2.455249, 3.395088, 0.020014], [4.423829, 5.170054, 0.891225], [6.394482, 6.995894, 1.779505], [6.391325, 4.332566, 2.793024], [4.416219, 6.089521, 3.396916], [4.426286, 3.498829, 4.641338], [4.403617, 6.040485, 14.345857], [6.387274, 7.790769, 13.708814], [4.385612, 9.597985, 12.711091], [4.404164, 6.99049, 11.837729], [6.385853, 8.769018, 10.976648], [2.445905, 6.138268, 10.102546], [4.40249, 7.928027, 9.199626], [6.386166, 0.874104, 8.358713], [6.386087, 7.111177, 7.474486], [4.408385, 8.827557, 6.411244], [4.428219, 6.15821, 5.874704], [8.349101, 8.865625, 15.518469], [2.453484, 2.091169, 16.790824], [8.350339, 3.800328, 17.421972], [8.367311, 9.922378, 18.37954], [2.451299, 2.939785, 19.324401], [4.423948, 7.795245, -0.005055], [6.388834, 0.759639, 0.875748], [0.4817, 2.594509, 1.789935], [0.479054, 8.733277, 2.764891], [6.391705, 1.673743, 3.389964], [6.388246, 7.874657, 4.620603], [6.386271, 1.630821, 14.335496], [8.394261, 3.375309, 13.731011], [6.386505, 5.149032, 12.746002], [6.386364, 2.587329, 11.8515], [8.393946, 4.317498, 11.025327], [4.378577, 1.734352, 10.128752], [6.385886, 3.498959, 9.251755], [8.353156, 5.273423, 8.394878], [8.357764, 2.683263, 7.47807], [6.386515, 4.421858, 6.51075], [6.386087, 1.77695, 5.863637], [2.449777, 4.568113, 15.617981], [4.417742, 6.449567, 16.8072], [2.451183, 8.223096, 17.388056], [2.453241, 5.519337, 18.418455], [4.421295, 7.34826, 19.311201], [6.390976, 3.396635, 0.02068], [0.482486, 5.169562, 0.890355], [2.451334, 6.997855, 1.772506], [2.453104, 4.323468, 2.791084], [0.489849, 6.089233, 3.396938], [0.472362, 3.496715, 4.637772], [8.370294, 6.039735, 14.346206], [2.446704, 7.778726, 13.722684], [8.387295, 9.59798, 12.711505], [8.367887, 6.990392, 11.837983], [2.446001, 8.793312, 10.982677], [6.386018, 6.136986, 10.125027], [8.36919, 7.928212, 9.199436], [2.445892, 0.858928, 8.318097], [2.446003, 7.091705, 7.447905], [8.364667, 8.827521, 6.410105], [8.343207, 6.15826, 5.874309]]}}, {"cell": "Σ5(210) tilt boundary with one Mo", "site": "in place of one Pt, 0.1 Å from site 6, 12 neighbours at 2.65–2.81 Å and the next at 3.89", "energy_from_the_grain_eV": -0.007, "k_mesh": [4, 4, 2], "energy_eV": -1095661.388433967, "stress_GPa": [[5.0911, 0.0022, -0.0046], [0.0022, 3.6348, -0.1271], [-0.0046, -0.1271, -1.3687]], "total_site_moment_bohr_magnetons": 0.0, "start_made_by": "relaxation in the learned potential PET-OMat", "start_angstrom": {"symbols": ["Pt", "Pt", "Pt", "Pt", "Pt", "Pt", "Pt", "Pt", "Pt", "Pt", "Pt", "Pt", "Pt", "Pt", "Pt", "Pt", "Pt", "Pt", "Pt", "Mo", "Pt", "Pt", "Pt", "Pt", "Pt", "Pt", "Pt", "Pt", "Pt", "Pt", "Pt", "Pt", "Pt", "Pt", "Pt", "Pt", "Pt", "Pt", "Pt", "Pt", "Pt", "Pt", "Pt", "Pt", "Pt", "Pt", "Pt", "Pt", "Pt", "Pt", "Pt", "Pt", "Pt", "Pt", "Pt", "Pt", "Pt", "Pt", "Pt", "Pt", "Pt", "Pt", "Pt", "Pt", "Pt", "Pt", "Pt", "Pt", "Pt", "Pt", "Pt", "Pt", "Pt", "Pt", "Pt", "Pt", "Pt", "Pt", "Pt", "Pt", "Pt", "Pt", "Pt", "Pt", "Pt", "Pt", "Pt", "Pt"], "cell": [[7.8796, 0.0, 0.0], [0.0, 8.809661, 0.0], [1.9699, 1.321449, 20.163874]], "positions": [[4.418672, 8.911156, 15.581198], [6.391479, 1.978205, 16.795077], [4.422044, 3.732426, 17.41923], [4.420811, 9.859928, 18.404711], [6.392814, 2.878924, 19.30465], [0.481781, 7.737415, 0.021879], [2.453819, 0.698868, 0.872462], [4.421425, 2.539136, 1.777765], [4.421341, 8.656244, 2.773459], [2.459784, 1.613885, 3.366959], [2.462208, 7.936827, 4.659706], [2.444142, 1.709172, 14.332296], [4.416246, 3.458928, 13.753347], [2.454297, 5.21041, 12.75415], [2.448332, 2.638196, 11.824503], [4.416654, 4.397655, 11.000773], [8.357384, 1.772993, 10.064663], [2.469999, 3.525448, 9.170931], [4.416742, 5.240761, 8.337459], [4.417165, 2.675455, 7.420928], [2.520052, 4.450892, 6.487453], [2.439325, 1.82926, 5.840808], [6.390388, 4.506396, 15.575216], [8.363726, 6.381952, 16.804413], [6.395627, 8.135204, 17.419646], [6.392141, 5.45807, 18.411635], [8.364576, 7.285956, 19.315719], [2.449825, 3.33541, 0.021907], [4.423435, 5.108049, 0.886036], [6.387825, 6.93653, 1.79737], [6.390482, 4.2585, 2.801357], [4.421638, 5.993073, 3.3914], [4.418976, 3.40238, 4.682642], [4.416896, 6.124054, 14.350252], [6.383119, 7.876198, 13.728814], [4.416349, 9.623382, 12.717709], [4.416929, 7.041695, 11.848669], [6.379015, 8.808499, 10.959266], [2.462852, 6.142082, 10.106031], [4.417191, 7.930468, 9.228567], [6.345304, 0.922432, 8.33527], [6.375168, 7.119231, 7.483862], [4.417168, 8.91735, 6.496103], [4.416624, 6.255045, 5.842293], [8.356903, 8.900222, 15.555738], [2.454122, 1.982474, 16.797582], [8.3612, 3.727854, 17.419856], [8.362952, 9.859979, 18.401176], [2.452008, 2.880084, 19.31198], [4.423047, 7.734193, 0.014309], [6.391098, 0.699224, 0.873478], [0.481999, 2.54106, 1.79865], [0.481173, 8.672862, 2.781676], [6.383404, 1.614074, 3.367855], [6.375063, 7.936701, 4.659999], [6.388512, 1.70943, 14.329979], [8.357046, 3.466784, 13.738924], [6.379225, 5.209854, 12.75359], [6.385663, 2.638096, 11.823344], [8.356697, 4.401325, 10.998018], [4.417184, 1.809396, 10.041875], [6.364677, 3.525411, 9.170445], [8.357227, 5.291989, 8.360882], [8.357472, 2.725332, 7.447173], [6.31495, 4.451364, 6.487444], [6.39515, 1.829425, 5.841717], [2.445584, 4.509542, 15.577072], [4.421557, 6.389453, 16.811688], [2.447662, 8.13764, 17.418199], [2.451604, 5.458306, 18.415495], [4.419964, 7.286867, 19.320131], [6.394534, 3.334919, 0.022173], [0.481564, 5.110817, 0.895154], [2.455492, 6.936669, 1.79813], [2.451571, 4.258794, 2.800758], [0.481791, 6.043917, 3.396523], [0.479025, 3.603848, 4.697665], [8.35568, 6.128502, 14.337136], [2.450683, 7.875975, 13.729795], [8.357137, 9.619783, 12.70579], [8.356973, 7.034573, 11.829781], [2.45487, 8.808748, 10.958982], [6.371357, 6.14197, 10.105589], [8.356683, 7.934612, 9.219221], [2.489774, 0.922234, 8.335286], [2.459337, 7.119468, 7.484843], [8.357269, 8.868378, 6.516908], [8.358038, 6.253212, 5.866645]]}, "relaxed_by_dft_angstrom": {"symbols": ["Pt", "Pt", "Pt", "Pt", "Pt", "Pt", "Pt", "Pt", "Pt", "Pt", "Pt", "Pt", "Pt", "Pt", "Pt", "Pt", "Pt", "Pt", "Pt", "Mo", "Pt", "Pt", "Pt", "Pt", "Pt", "Pt", "Pt", "Pt", "Pt", "Pt", "Pt", "Pt", "Pt", "Pt", "Pt", "Pt", "Pt", "Pt", "Pt", "Pt", "Pt", "Pt", "Pt", "Pt", "Pt", "Pt", "Pt", "Pt", "Pt", "Pt", "Pt", "Pt", "Pt", "Pt", "Pt", "Pt", "Pt", "Pt", "Pt", "Pt", "Pt", "Pt", "Pt", "Pt", "Pt", "Pt", "Pt", "Pt", "Pt", "Pt", "Pt", "Pt", "Pt", "Pt", "Pt", "Pt", "Pt", "Pt", "Pt", "Pt", "Pt", "Pt", "Pt", "Pt", "Pt", "Pt", "Pt", "Pt"], "cell": [[7.8796, 0.0, 0.0], [0.0, 8.809661, 0.0], [1.9699, 1.321449, 20.163874]], "positions": [[4.419015, 8.906786, 15.577826], [6.389477, 1.975328, 16.79672], [4.42257, 3.729511, 17.424339], [4.420015, 9.858188, 18.400582], [6.392666, 2.880757, 19.306553], [0.480956, 7.740795, 0.01593], [2.454454, 0.702075, 0.872266], [4.42112, 2.542307, 1.781477], [4.421319, 8.654089, 2.76847], [2.452639, 1.611346, 3.368759], [2.461067, 7.916604, 4.63948], [2.446282, 1.70432, 14.33145], [4.41546, 3.455759, 13.765487], [2.453408, 5.208792, 12.763967], [2.457513, 2.640562, 11.821591], [4.417329, 4.410914, 11.016631], [8.357343, 1.779365, 10.066271], [2.477069, 3.526607, 9.172664], [4.417853, 5.236569, 8.336062], [4.417614, 2.683176, 7.391951], [2.498194, 4.460592, 6.492719], [2.448575, 1.83, 5.843805], [6.391302, 4.50167, 15.576067], [8.363922, 6.377804, 16.807198], [6.395778, 8.132413, 17.415291], [6.391823, 5.459897, 18.412112], [8.365211, 7.288615, 19.314241], [2.448021, 3.339865, 0.020713], [4.422473, 5.108823, 0.884194], [6.386614, 6.935376, 1.792657], [6.399148, 4.256664, 2.804593], [4.421381, 5.984387, 3.391105], [4.418603, 3.419884, 4.679869], [4.418897, 6.12691, 14.351642], [6.386908, 7.874127, 13.730131], [4.417368, 9.616515, 12.720175], [4.417365, 7.042617, 11.852703], [6.379832, 8.811702, 10.959094], [2.458956, 6.141115, 10.109498], [4.417447, 7.916959, 9.230109], [6.339588, 0.922445, 8.336258], [6.370144, 7.123511, 7.485147], [4.417263, 8.908029, 6.475436], [4.417779, 6.249953, 5.845689], [8.358252, 8.891482, 15.543513], [2.454538, 1.983794, 16.79631], [8.359491, 3.724443, 17.422723], [8.362819, 9.858467, 18.395601], [2.450093, 2.878641, 19.311484], [4.422229, 7.735588, 0.008453], [6.388111, 0.701797, 0.87351], [0.481901, 2.542825, 1.794756], [0.48059, 8.67313, 2.774269], [6.389981, 1.6124, 3.369261], [6.376851, 7.916092, 4.63966], [6.387915, 1.707526, 14.330248], [8.359372, 3.459935, 13.740088], [6.381299, 5.208257, 12.763184], [6.376887, 2.640578, 11.820939], [8.356947, 4.402037, 11.004259], [4.417006, 1.806912, 10.044418], [6.357565, 3.52637, 9.172543], [8.357276, 5.287528, 8.363544], [8.35723, 2.719791, 7.448186], [6.338253, 4.460268, 6.492383], [6.385806, 1.828959, 5.843935], [2.447146, 4.513098, 15.581449], [4.41964, 6.384155, 16.814002], [2.445925, 8.136735, 17.411897], [2.451341, 5.45789, 18.41697], [4.417544, 7.289901, 19.318799], [6.395147, 3.339216, 0.020493], [0.480736, 5.116904, 0.896367], [2.456163, 6.935938, 1.793865], [2.443083, 4.25608, 2.805015], [0.481944, 6.048628, 3.402139], [0.478719, 3.606959, 4.707485], [8.355558, 6.121592, 14.339289], [2.448236, 7.872119, 13.729549], [8.356897, 9.627667, 12.704594], [8.357088, 7.038706, 11.837078], [2.454475, 8.811525, 10.95931], [6.376054, 6.141274, 10.109448], [8.357349, 7.934226, 9.221447], [2.494994, 0.922472, 8.336327], [2.465408, 7.123595, 7.485124], [8.357574, 8.881152, 6.518219], [8.357498, 6.279125, 5.876183]]}}, {"cell": "clean Σ9(221) tilt boundary", "k_mesh": [4, 4, 2], "energy_eV": -1203525.8249037806, "stress_GPa": [[3.3946, -0.0, -0.0], [-0.0, 2.3259, 0.1208], [-0.0, 0.1208, -1.2792]], "total_site_moment_bohr_magnetons": 0.0, "start_made_by": "relaxation in the learned potential PET-OMat", "start_angstrom": {"symbols": ["Pt", "Pt", "Pt", "Pt", "Pt", "Pt", "Pt", "Pt", "Pt", "Pt", "Pt", "Pt", "Pt", "Pt", "Pt", "Pt", "Pt", "Pt", "Pt", "Pt", "Pt", "Pt", "Pt", "Pt", "Pt", "Pt", "Pt", "Pt", "Pt", "Pt", "Pt", "Pt", "Pt", "Pt", "Pt", "Pt", "Pt", "Pt", "Pt", "Pt", "Pt", "Pt", "Pt", "Pt", "Pt", "Pt", "Pt", "Pt", "Pt", "Pt", "Pt", "Pt", "Pt", "Pt", "Pt", "Pt", "Pt", "Pt", "Pt", "Pt", "Pt", "Pt", "Pt", "Pt", "Pt", "Pt", "Pt", "Pt", "Pt", "Pt", "Pt", "Pt", "Pt", "Pt", "Pt", "Pt", "Pt", "Pt", "Pt", "Pt", "Pt", "Pt", "Pt", "Pt", "Pt", "Pt", "Pt", "Pt", "Pt", "Pt", "Pt", "Pt", "Pt", "Pt", "Pt", "Pt"], "cell": [[8.357578, -0.0, -0.0], [-0.0, 8.357578, -0.0], [0.0, -0.835758, 21.700238]], "positions": [[0.687233, 4.968288, 16.364785], [2.080163, 0.817056, 17.518938], [0.687233, 3.093377, 18.173391], [2.080163, 5.440417, 18.677649], [0.687233, -0.65236, 19.332204], [2.080163, 1.646918, 20.132494], [0.687233, 4.044079, 20.742742], [2.080163, 6.387118, 21.317211], [0.687233, 1.113119, 0.409642], [2.080163, 3.456158, 0.984111], [0.687233, 5.853319, 1.594359], [2.080163, 8.152597, 2.394649], [0.687233, 2.059821, 3.049204], [2.080163, 4.40686, 3.553462], [0.687233, 6.683182, 4.207915], [2.080163, 2.531949, 5.362068], [2.080163, 7.262632, 15.732146], [0.687233, 1.244306, 15.19602], [2.080163, 3.504013, 14.542173], [0.687233, 5.818249, 13.769785], [2.080163, -0.184557, 13.14174], [0.687233, 2.145994, 12.554243], [2.080163, 4.441418, 11.825982], [0.687233, 6.758152, 11.163267], [2.080163, 0.742085, 10.563586], [0.687233, 3.058819, 9.900871], [2.080163, 5.354244, 9.17261], [0.687233, 7.684794, 8.585113], [2.080163, 1.681988, 7.957068], [0.687233, 3.996224, 7.18468], [2.080163, 6.255931, 6.530833], [0.687233, 0.237605, 5.994707], [3.473093, 4.968288, 16.364785], [4.866022, 0.817056, 17.518938], [3.473093, 3.093377, 18.173391], [4.866022, 5.440417, 18.677649], [3.473093, -0.65236, 19.332204], [4.866022, 1.646918, 20.132494], [3.473093, 4.044079, 20.742742], [4.866022, 6.387118, 21.317211], [3.473093, 1.113119, 0.409642], [4.866022, 3.456158, 0.984111], [3.473093, 5.853319, 1.594359], [4.866022, 8.152597, 2.394649], [3.473093, 2.059821, 3.049204], [4.866022, 4.40686, 3.553462], [3.473093, 6.683182, 4.207915], [4.866022, 2.531949, 5.362068], [4.866022, 7.262632, 15.732146], [3.473093, 1.244306, 15.19602], [4.866022, 3.504013, 14.542173], [3.473093, 5.818249, 13.769785], [4.866022, -0.184557, 13.14174], [3.473093, 2.145994, 12.554243], [4.866022, 4.441418, 11.825982], [3.473093, 6.758152, 11.163267], [4.866022, 0.742085, 10.563586], [3.473093, 3.058819, 9.900871], [4.866022, 5.354244, 9.17261], [3.473093, 7.684794, 8.585113], [4.866022, 1.681988, 7.957068], [3.473093, 3.996224, 7.18468], [4.866022, 6.255931, 6.530833], [3.473093, 0.237605, 5.994707], [6.258952, 4.968288, 16.364785], [7.651882, 0.817056, 17.518938], [6.258952, 3.093377, 18.173391], [7.651882, 5.440417, 18.677649], [6.258952, -0.65236, 19.332204], [7.651882, 1.646918, 20.132494], [6.258952, 4.044079, 20.742742], [7.651882, 6.387118, 21.317211], [6.258952, 1.113119, 0.409642], [7.651882, 3.456158, 0.984111], [6.258952, 5.853319, 1.594359], [7.651882, 8.152597, 2.394649], [6.258952, 2.059821, 3.049204], [7.651882, 4.40686, 3.553462], [6.258952, 6.683182, 4.207915], [7.651882, 2.531949, 5.362068], [7.651882, 7.262632, 15.732146], [6.258952, 1.244306, 15.19602], [7.651882, 3.504013, 14.542173], [6.258952, 5.818249, 13.769785], [7.651882, -0.184557, 13.14174], [6.258952, 2.145994, 12.554243], [7.651882, 4.441418, 11.825982], [6.258952, 6.758152, 11.163267], [7.651882, 0.742085, 10.563586], [6.258952, 3.058819, 9.900871], [7.651882, 5.354244, 9.17261], [6.258952, 7.684794, 8.585113], [7.651882, 1.681988, 7.957068], [6.258952, 3.996224, 7.18468], [7.651882, 6.255931, 6.530833], [6.258952, 0.237605, 5.994707]]}, "relaxed_by_dft_angstrom": {"symbols": ["Pt", "Pt", "Pt", "Pt", "Pt", "Pt", "Pt", "Pt", "Pt", "Pt", "Pt", "Pt", "Pt", "Pt", "Pt", "Pt", "Pt", "Pt", "Pt", "Pt", "Pt", "Pt", "Pt", "Pt", "Pt", "Pt", "Pt", "Pt", "Pt", "Pt", "Pt", "Pt", "Pt", "Pt", "Pt", "Pt", "Pt", "Pt", "Pt", "Pt", "Pt", "Pt", "Pt", "Pt", "Pt", "Pt", "Pt", "Pt", "Pt", "Pt", "Pt", "Pt", "Pt", "Pt", "Pt", "Pt", "Pt", "Pt", "Pt", "Pt", "Pt", "Pt", "Pt", "Pt", "Pt", "Pt", "Pt", "Pt", "Pt", "Pt", "Pt", "Pt", "Pt", "Pt", "Pt", "Pt", "Pt", "Pt", "Pt", "Pt", "Pt", "Pt", "Pt", "Pt", "Pt", "Pt", "Pt", "Pt", "Pt", "Pt", "Pt", "Pt", "Pt", "Pt", "Pt", "Pt"], "cell": [[8.357578, 0.0, 0.0], [0.0, 8.357578, 0.0], [0.0, -0.835758, 21.700238]], "positions": [[0.687233, 4.967512, 16.358728], [2.080163, 0.787674, 17.532526], [0.687233, 3.085748, 18.166855], [2.080163, 5.41784, 18.670108], [0.687233, -0.672473, 19.336219], [2.080163, 1.645806, 20.129926], [0.687233, 4.046754, 20.746951], [2.080163, 6.384783, 21.322869], [0.687233, 1.115454, 0.403984], [2.080163, 3.453483, 0.979902], [0.687233, 5.854431, 1.596927], [2.080163, 8.172711, 2.390634], [0.687233, 2.082397, 3.056745], [2.080163, 4.414489, 3.559998], [0.687233, 6.712563, 4.194327], [2.080163, 2.532725, 5.368125], [2.080163, 7.266, 15.711458], [0.687233, 1.245569, 15.215263], [2.080163, 3.506523, 14.548405], [0.687233, 5.819234, 13.757438], [2.080163, -0.182701, 13.127717], [0.687233, 2.153963, 12.572871], [2.080163, 4.440197, 11.824924], [0.687233, 6.74884, 11.146258], [2.080163, 0.751398, 10.580595], [0.687233, 3.06004, 9.901929], [2.080163, 5.346274, 9.153982], [0.687233, 7.682938, 8.599136], [2.080163, 1.681003, 7.969415], [0.687233, 3.993714, 7.178448], [2.080163, 6.254669, 6.51159], [0.687233, 0.234237, 6.015395], [3.473093, 4.967512, 16.358728], [4.866022, 0.787674, 17.532526], [3.473093, 3.085748, 18.166855], [4.866022, 5.41784, 18.670108], [3.473093, -0.672473, 19.336219], [4.866022, 1.645806, 20.129926], [3.473093, 4.046754, 20.746951], [4.866022, 6.384783, 21.322869], [3.473093, 1.115454, 0.403984], [4.866022, 3.453483, 0.979902], [3.473093, 5.854431, 1.596927], [4.866022, 8.172711, 2.390634], [3.473093, 2.082397, 3.056745], [4.866022, 4.414489, 3.559998], [3.473093, 6.712563, 4.194327], [4.866022, 2.532725, 5.368125], [4.866022, 7.266, 15.711458], [3.473093, 1.245569, 15.215263], [4.866022, 3.506523, 14.548405], [3.473093, 5.819234, 13.757438], [4.866022, -0.182701, 13.127717], [3.473093, 2.153963, 12.572871], [4.866022, 4.440197, 11.824924], [3.473093, 6.74884, 11.146258], [4.866022, 0.751398, 10.580595], [3.473093, 3.06004, 9.901929], [4.866022, 5.346274, 9.153982], [3.473093, 7.682938, 8.599136], [4.866022, 1.681003, 7.969415], [3.473093, 3.993714, 7.178448], [4.866022, 6.254669, 6.51159], [3.473093, 0.234237, 6.015395], [6.258952, 4.967512, 16.358728], [7.651882, 0.787674, 17.532526], [6.258952, 3.085748, 18.166855], [7.651882, 5.41784, 18.670108], [6.258952, -0.672473, 19.336219], [7.651882, 1.645806, 20.129926], [6.258952, 4.046754, 20.746951], [7.651882, 6.384783, 21.322869], [6.258952, 1.115454, 0.403984], [7.651882, 3.453483, 0.979902], [6.258952, 5.854431, 1.596927], [7.651882, 8.172711, 2.390634], [6.258952, 2.082397, 3.056745], [7.651882, 4.414489, 3.559998], [6.258952, 6.712563, 4.194327], [7.651882, 2.532725, 5.368125], [7.651882, 7.266, 15.711458], [6.258952, 1.245569, 15.215263], [7.651882, 3.506523, 14.548405], [6.258952, 5.819234, 13.757438], [7.651882, -0.182701, 13.127717], [6.258952, 2.153963, 12.572871], [7.651882, 4.440197, 11.824924], [6.258952, 6.74884, 11.146258], [7.651882, 0.751398, 10.580595], [6.258952, 3.06004, 9.901929], [7.651882, 5.346274, 9.153982], [6.258952, 7.682938, 8.599136], [7.651882, 1.681003, 7.969415], [6.258952, 3.993714, 7.178448], [7.651882, 6.254669, 6.51159], [6.258952, 0.234237, 6.015395]]}}, {"cell": "Σ9(221) tilt boundary with one Mo", "site": "in place of one Pt, 0.0 Å from site 8, with like sites only 2.78 Å apart, 12 neighbours at 2.68–2.82 Å and the next at 3.93", "energy_from_the_grain_eV": 0.003, "k_mesh": [4, 4, 2], "energy_eV": -1195958.3699618909, "stress_GPa": [[3.5253, -0.0, -0.0], [-0.0, 2.2425, 0.0688], [-0.0, 0.0688, -1.2115]], "total_site_moment_bohr_magnetons": 0.0, "start_made_by": "relaxation in the learned potential PET-OMat", "start_angstrom": {"symbols": ["Pt", "Pt", "Pt", "Pt", "Pt", "Pt", "Pt", "Pt", "Pt", "Pt", "Pt", "Pt", "Pt", "Pt", "Pt", "Pt", "Pt", "Pt", "Pt", "Pt", "Pt", "Pt", "Pt", "Pt", "Pt", "Pt", "Pt", "Pt", "Pt", "Pt", "Pt", "Pt", "Pt", "Pt", "Pt", "Pt", "Pt", "Pt", "Pt", "Pt", "Pt", "Pt", "Pt", "Pt", "Pt", "Pt", "Pt", "Pt", "Pt", "Pt", "Pt", "Pt", "Pt", "Pt", "Pt", "Pt", "Pt", "Pt", "Pt", "Pt", "Pt", "Pt", "Pt", "Pt", "Pt", "Pt", "Pt", "Pt", "Pt", "Pt", "Mo", "Pt", "Pt", "Pt", "Pt", "Pt", "Pt", "Pt", "Pt", "Pt", "Pt", "Pt", "Pt", "Pt", "Pt", "Pt", "Pt", "Pt", "Pt", "Pt", "Pt", "Pt", "Pt", "Pt", "Pt", "Pt"], "cell": [[8.357578, 0.0, 0.0], [0.0, 8.357578, 0.0], [0.0, -0.835758, 21.700238]], "positions": [[0.687834, 4.982678, 16.360321], [2.081107, 0.763741, 17.546798], [0.68875, 3.077766, 18.140498], [2.081107, 5.38026, 18.686061], [0.695886, -0.671993, 19.377774], [2.081107, 1.672552, 20.131301], [0.633265, 4.050134, 20.727075], [2.081107, 6.3721, 21.337866], [0.688053, 1.146272, 0.40687], [2.081107, 3.507876, 0.974892], [0.692092, 5.860233, 1.607619], [2.081107, 8.172805, 2.387496], [0.688162, 2.067489, 3.045577], [2.081107, 4.416543, 3.567143], [0.684886, 6.718852, 4.205652], [2.081107, 2.545191, 5.36865], [2.081107, 7.265868, 15.71289], [0.686502, 1.247477, 15.229668], [2.081107, 3.499626, 14.546866], [0.688063, 5.818914, 13.760743], [2.081107, -0.179658, 13.133848], [0.686604, 2.15246, 12.578711], [2.081107, 4.43778, 11.828295], [0.688081, 6.749533, 11.153584], [2.081107, 0.753736, 10.584997], [0.687984, 3.061772, 9.904974], [2.081107, 5.348824, 9.159505], [0.68834, 7.688256, 8.607478], [2.081107, 1.68721, 7.970562], [0.686255, 3.998552, 7.180138], [2.081107, 6.261302, 6.518928], [0.689407, 0.243622, 6.020194], [3.47438, 4.982678, 16.360321], [4.859723, 0.777206, 17.552178], [3.473464, 3.077766, 18.140498], [4.88538, 5.428731, 18.706577], [3.466328, -0.671993, 19.377774], [4.885696, 1.696703, 20.137659], [3.528949, 4.050134, 20.727075], [4.893127, 6.33874, 21.320531], [3.474161, 1.146272, 0.40687], [4.890032, 3.507423, 0.947852], [3.470122, 5.860233, 1.607619], [4.870334, 8.155696, 2.381518], [3.474052, 2.067489, 3.045577], [4.864637, 4.417401, 3.553935], [3.477328, 6.718852, 4.205652], [4.868091, 2.535147, 5.358634], [4.867364, 7.270131, 15.721885], [3.475711, 1.247477, 15.229668], [4.867441, 3.506339, 14.558575], [3.474151, 5.818914, 13.760743], [4.867253, -0.181297, 13.136589], [3.47561, 2.15246, 12.578711], [4.867132, 4.43867, 11.831715], [3.474133, 6.749533, 11.153584], [4.866709, 0.755263, 10.589227], [3.474229, 3.061772, 9.904974], [4.867495, 5.347436, 9.160876], [3.473874, 7.688256, 8.607478], [4.866314, 1.688752, 7.97183], [3.475959, 3.998552, 7.180138], [4.865793, 6.266211, 6.52946], [3.472806, 0.243622, 6.020194], [6.259896, 4.977997, 16.360895], [7.660068, 0.777206, 17.552178], [6.259896, 3.1091, 18.202441], [7.634411, 5.428731, 18.706577], [6.259896, -0.641079, 19.367154], [7.634095, 1.696703, 20.137659], [6.259896, 4.031764, 20.745966], [7.626665, 6.33874, 21.320531], [6.259896, 1.118068, 0.403629], [7.62976, 3.507423, 0.947852], [6.259896, 5.844842, 1.576577], [7.649458, 8.155696, 2.381518], [6.259896, 2.080257, 3.031891], [7.655155, 4.417401, 3.553935], [6.259896, 6.708661, 4.227751], [7.651701, 2.535147, 5.358634], [7.652427, 7.270131, 15.721885], [6.259896, 1.245395, 15.232309], [7.652351, 3.506339, 14.558575], [6.259896, 5.821029, 13.762583], [7.652539, -0.181297, 13.136589], [6.259896, 2.154403, 12.583706], [7.65266, 4.43867, 11.831715], [6.259896, 6.749892, 11.153973], [7.653083, 0.755263, 10.589227], [6.259896, 3.061685, 9.906729], [7.652297, 5.347436, 9.160876], [6.259896, 7.690922, 8.611928], [7.653478, 1.688752, 7.97183], [6.259896, 3.997187, 7.175923], [7.653999, 6.266211, 6.52946], [6.259896, 0.248422, 6.026321]]}, "relaxed_by_dft_angstrom": {"symbols": ["Pt", "Pt", "Pt", "Pt", "Pt", "Pt", "Pt", "Pt", "Pt", "Pt", "Pt", "Pt", "Pt", "Pt", "Pt", "Pt", "Pt", "Pt", "Pt", "Pt", "Pt", "Pt", "Pt", "Pt", "Pt", "Pt", "Pt", "Pt", "Pt", "Pt", "Pt", "Pt", "Pt", "Pt", "Pt", "Pt", "Pt", "Pt", "Pt", "Pt", "Pt", "Pt", "Pt", "Pt", "Pt", "Pt", "Pt", "Pt", "Pt", "Pt", "Pt", "Pt", "Pt", "Pt", "Pt", "Pt", "Pt", "Pt", "Pt", "Pt", "Pt", "Pt", "Pt", "Pt", "Pt", "Pt", "Pt", "Pt", "Pt", "Pt", "Mo", "Pt", "Pt", "Pt", "Pt", "Pt", "Pt", "Pt", "Pt", "Pt", "Pt", "Pt", "Pt", "Pt", "Pt", "Pt", "Pt", "Pt", "Pt", "Pt", "Pt", "Pt", "Pt", "Pt", "Pt", "Pt"], "cell": [[8.357578, 0.0, 0.0], [0.0, 8.357578, 0.0], [0.0, -0.835758, 21.700238]], "positions": [[0.682361, 4.973405, 16.363114], [2.081107, 0.77299, 17.536994], [0.699719, 3.076781, 18.14442], [2.081107, 5.389055, 18.691014], [0.691444, -0.667304, 19.366351], [2.081107, 1.658065, 20.134954], [0.642568, 4.04607, 20.732998], [2.081107, 6.380829, 21.335545], [0.686666, 1.142889, 0.412726], [2.081107, 3.505908, 0.978066], [0.698224, 5.87127, 1.614294], [2.081107, 8.168897, 2.39565], [0.685852, 2.056552, 3.047213], [2.081107, 4.411589, 3.562512], [0.684019, 6.712112, 4.215084], [2.081107, 2.546593, 5.367923], [2.081107, 7.25717, 15.719079], [0.68842, 1.241491, 15.219442], [2.081107, 3.499254, 14.550509], [0.687555, 5.816957, 13.764149], [2.081107, -0.180965, 13.135733], [0.686943, 2.152756, 12.574479], [2.081107, 4.439031, 11.829859], [0.688056, 6.752289, 11.157037], [2.081107, 0.753164, 10.581477], [0.687809, 3.062798, 9.903678], [2.081107, 5.350451, 9.164539], [0.688507, 7.690133, 8.605666], [2.081107, 1.690476, 7.968818], [0.686785, 4.002634, 7.179762], [2.081107, 6.266357, 6.525852], [0.688265, 0.249135, 6.017045], [3.479853, 4.973405, 16.363114], [4.859125, 0.797508, 17.539434], [3.462495, 3.076781, 18.14442], [4.876017, 5.429761, 18.713439], [3.47077, -0.667304, 19.366351], [4.886273, 1.687311, 20.138856], [3.519646, 4.04607, 20.732998], [4.890655, 6.335754, 21.315471], [3.475548, 1.142889, 0.412726], [4.888177, 3.510172, 0.949486], [3.46399, 5.87127, 1.614294], [4.869872, 8.149125, 2.381185], [3.476362, 2.056552, 3.047213], [4.86135, 4.414121, 3.544857], [3.478195, 6.712112, 4.215084], [4.867725, 2.542509, 5.358675], [4.864645, 7.26899, 15.725056], [3.473794, 1.241491, 15.219442], [4.869814, 3.504419, 14.559841], [3.474659, 5.816957, 13.764149], [4.867457, -0.181505, 13.137744], [3.475271, 2.152756, 12.574479], [4.866937, 4.439705, 11.832121], [3.474158, 6.752289, 11.157037], [4.867568, 0.754876, 10.584345], [3.474404, 3.062798, 9.903678], [4.86719, 5.350925, 9.163669], [3.473707, 7.690133, 8.605666], [4.867143, 1.692175, 7.968267], [3.475429, 4.002634, 7.179762], [4.864319, 6.270499, 6.533805], [3.473949, 0.249135, 6.017045], [6.259896, 4.987467, 16.373431], [7.660666, 0.797508, 17.539434], [6.259896, 3.108384, 18.206646], [7.643775, 5.429761, 18.713439], [6.259896, -0.637774, 19.351288], [7.633519, 1.687311, 20.138856], [6.259896, 4.020682, 20.731889], [7.629136, 6.335754, 21.315471], [6.259896, 1.104973, 0.408759], [7.631615, 3.510172, 0.949486], [6.259896, 5.84685, 1.57548], [7.64992, 8.149125, 2.381185], [6.259896, 2.071704, 3.034372], [7.658441, 4.414121, 3.544857], [6.259896, 6.699345, 4.231179], [7.652067, 2.542509, 5.358675], [7.655147, 7.26899, 15.725056], [6.259896, 1.24312, 15.226175], [7.649978, 3.504419, 14.559841], [6.259896, 5.818873, 13.76799], [7.652335, -0.181505, 13.137744], [6.259896, 2.154463, 12.580086], [7.652855, 4.439705, 11.832121], [6.259896, 6.752123, 11.157262], [7.652224, 0.754876, 10.584345], [6.259896, 3.064272, 9.905126], [7.652602, 5.350925, 9.163669], [6.259896, 7.693106, 8.607613], [7.652649, 1.692175, 7.968267], [6.259896, 4.004045, 7.175854], [7.655473, 6.270499, 6.533805], [6.259896, 0.252317, 6.018613]]}}, {"cell": "Σ9(221) tilt boundary with one Mo", "site": "in place of one Pt, 0.0 Å from site 5, with like sites only 2.76 Å apart, 12 neighbours at 2.72–2.86 Å and the next at 3.84", "energy_from_the_grain_eV": 0.011, "k_mesh": [4, 4, 2], "energy_eV": -1195958.3611731974, "stress_GPa": [[3.4137, -0.0, -0.0], [-0.0, 2.1149, 0.1716], [-0.0, 0.1716, -1.024]], "total_site_moment_bohr_magnetons": 0.0, "start_made_by": "relaxation in the learned potential PET-OMat", "start_angstrom": {"symbols": ["Pt", "Pt", "Pt", "Pt", "Pt", "Pt", "Pt", "Pt", "Pt", "Pt", "Pt", "Pt", "Pt", "Pt", "Pt", "Pt", "Pt", "Pt", "Pt", "Pt", "Pt", "Pt", "Pt", "Pt", "Pt", "Pt", "Pt", "Pt", "Pt", "Pt", "Pt", "Pt", "Pt", "Pt", "Pt", "Pt", "Pt", "Pt", "Pt", "Pt", "Mo", "Pt", "Pt", "Pt", "Pt", "Pt", "Pt", "Pt", "Pt", "Pt", "Pt", "Pt", "Pt", "Pt", "Pt", "Pt", "Pt", "Pt", "Pt", "Pt", "Pt", "Pt", "Pt", "Pt", "Pt", "Pt", "Pt", "Pt", "Pt", "Pt", "Pt", "Pt", "Pt", "Pt", "Pt", "Pt", "Pt", "Pt", "Pt", "Pt", "Pt", "Pt", "Pt", "Pt", "Pt", "Pt", "Pt", "Pt", "Pt", "Pt", "Pt", "Pt", "Pt", "Pt", "Pt", "Pt"], "cell": [[8.357578, 0.0, 0.0], [0.0, 8.357578, 0.0], [0.0, -0.835758, 21.700238]], "positions": [[0.69558, 4.990807, 16.37098], [2.08476, 0.797682, 17.54743], [0.668468, 3.079157, 18.160159], [2.077627, 5.406957, 18.700746], [0.68677, -0.687629, 19.339242], [2.099999, 1.639677, 20.147481], [0.686611, 4.025023, 20.759205], [2.098161, 6.416985, 21.360691], [0.735055, 1.118511, 0.399664], [2.099957, 3.418268, 0.97112], [0.686345, 5.860879, 1.600649], [2.099739, 8.190992, 2.348234], [0.685561, 2.081941, 3.066292], [2.079313, 4.410959, 3.560539], [0.681389, 6.675886, 4.205887], [2.08365, 2.520148, 5.365104], [2.082648, 7.281041, 15.721226], [0.687879, 1.257571, 15.223179], [2.082401, 3.516995, 14.558256], [0.689677, 5.827354, 13.762938], [2.081129, -0.173888, 13.133872], [0.688659, 2.163054, 12.580799], [2.081723, 4.446719, 11.829667], [0.689208, 6.757148, 11.154495], [2.081394, 0.760694, 10.584125], [0.689049, 3.067148, 9.906261], [2.082351, 5.353823, 9.156997], [0.691803, 7.697531, 8.606237], [2.081261, 1.689142, 7.967923], [0.688136, 4.008531, 7.185521], [2.083536, 6.264005, 6.513549], [0.688049, 0.237319, 6.002413], [3.474037, 4.990587, 16.371833], [4.863313, 0.797682, 17.54743], [3.474037, 3.094118, 18.172458], [4.870447, 5.406957, 18.700746], [3.474037, -0.653494, 19.40291], [4.848074, 1.639677, 20.147481], [3.474037, 4.063447, 20.753796], [4.849912, 6.416985, 21.360691], [3.474037, 1.129981, 0.384093], [4.848116, 3.418268, 0.97112], [3.474037, 5.829214, 1.604994], [4.848335, 8.190992, 2.348234], [3.474037, 2.103588, 2.986278], [4.868761, 4.410959, 3.560539], [3.474037, 6.726682, 4.18079], [4.864424, 2.520148, 5.365104], [4.865426, 7.281041, 15.721226], [3.474037, 1.255583, 15.223905], [4.865672, 3.516995, 14.558256], [3.474037, 5.827795, 13.76337], [4.866945, -0.173888, 13.133872], [3.474037, 2.162204, 12.578298], [4.866351, 4.446719, 11.829667], [3.474037, 6.7569, 11.151192], [4.866679, 0.760694, 10.584125], [3.474037, 3.068283, 9.902431], [4.865722, 5.353823, 9.156997], [3.474037, 7.689931, 8.602595], [4.866813, 1.689142, 7.967923], [3.474037, 3.997939, 7.170646], [4.864538, 6.264005, 6.513549], [3.474037, 0.236905, 6.012979], [6.252493, 4.990807, 16.37098], [7.652826, 0.779873, 17.534202], [6.279605, 3.079157, 18.160159], [7.652826, 5.398692, 18.691442], [6.261304, -0.687629, 19.339242], [7.652826, 1.608003, 20.127085], [6.261462, 4.025023, 20.759205], [7.652826, 6.386151, 21.339109], [6.213018, 1.118511, 0.399664], [7.652826, 3.433331, 0.975091], [6.261728, 5.860879, 1.600649], [7.652826, 8.190985, 2.40092], [6.262513, 2.081941, 3.066292], [7.652826, 4.407514, 3.550752], [6.266684, 6.675886, 4.205887], [7.652826, 2.544734, 5.381369], [7.652826, 7.271989, 15.709841], [6.260194, 1.257571, 15.223179], [7.652826, 3.52067, 14.561231], [6.258397, 5.827354, 13.762938], [7.652826, -0.172477, 13.132267], [6.259414, 2.163054, 12.580799], [7.652826, 4.44634, 11.832202], [6.258866, 6.757148, 11.154495], [7.652826, 0.761534, 10.587141], [6.259024, 3.067148, 9.906261], [7.652826, 5.356551, 9.170702], [6.256271, 7.697531, 8.606237], [7.652826, 1.689414, 7.971261], [6.259937, 4.008531, 7.185521], [7.652826, 6.281609, 6.548771], [6.260024, 0.237319, 6.002413]]}, "relaxed_by_dft_angstrom": {"symbols": ["Pt", "Pt", "Pt", "Pt", "Pt", "Pt", "Pt", "Pt", "Pt", "Pt", "Pt", "Pt", "Pt", "Pt", "Pt", "Pt", "Pt", "Pt", "Pt", "Pt", "Pt", "Pt", "Pt", "Pt", "Pt", "Pt", "Pt", "Pt", "Pt", "Pt", "Pt", "Pt", "Pt", "Pt", "Pt", "Pt", "Pt", "Pt", "Pt", "Pt", "Mo", "Pt", "Pt", "Pt", "Pt", "Pt", "Pt", "Pt", "Pt", "Pt", "Pt", "Pt", "Pt", "Pt", "Pt", "Pt", "Pt", "Pt", "Pt", "Pt", "Pt", "Pt", "Pt", "Pt", "Pt", "Pt", "Pt", "Pt", "Pt", "Pt", "Pt", "Pt", "Pt", "Pt", "Pt", "Pt", "Pt", "Pt", "Pt", "Pt", "Pt", "Pt", "Pt", "Pt", "Pt", "Pt", "Pt", "Pt", "Pt", "Pt", "Pt", "Pt", "Pt", "Pt", "Pt", "Pt"], "cell": [[8.357578, 0.0, 0.0], [0.0, 8.357578, 0.0], [0.0, -0.835758, 21.700238]], "positions": [[0.694817, 4.987687, 16.370821], [2.082952, 0.805243, 17.543046], [0.672435, 3.088122, 18.167424], [2.076756, 5.422036, 18.701845], [0.680145, -0.681922, 19.329179], [2.100192, 1.634906, 20.148646], [0.690224, 4.019111, 20.760727], [2.09362, 6.419211, 21.356796], [0.727261, 1.113707, 0.406147], [2.09741, 3.417164, 0.971671], [0.686805, 5.857433, 1.59726], [2.096041, 8.186925, 2.357868], [0.680088, 2.075144, 3.070489], [2.076162, 4.404353, 3.55385], [0.684194, 6.668144, 4.207762], [2.087533, 2.521724, 5.364757], [2.084058, 7.28016, 15.72302], [0.689415, 1.255536, 15.220031], [2.082081, 3.516272, 14.557987], [0.6899, 5.827628, 13.766493], [2.081425, -0.173168, 13.133967], [0.689397, 2.162619, 12.576059], [2.081212, 4.44789, 11.831151], [0.688461, 6.759746, 11.158168], [2.081858, 0.760552, 10.578792], [0.688774, 3.069169, 9.904223], [2.081161, 5.357346, 9.159905], [0.691876, 7.697674, 8.60263], [2.082189, 1.69035, 7.967112], [0.688774, 4.007934, 7.185197], [2.082215, 6.262685, 6.514046], [0.687975, 0.236884, 5.996516], [3.474037, 4.984829, 16.374972], [4.865121, 0.805243, 17.543046], [3.474037, 3.100195, 18.185598], [4.871318, 5.422036, 18.701845], [3.474037, -0.641821, 19.40186], [4.847882, 1.634906, 20.148646], [3.474037, 4.072868, 20.755411], [4.854454, 6.419211, 21.356796], [3.474037, 1.12747, 0.404553], [4.850663, 3.417164, 0.971671], [3.474037, 5.832371, 1.603541], [4.852033, 8.186925, 2.357868], [3.474037, 2.102734, 2.983665], [4.871911, 4.404353, 3.55385], [3.474037, 6.705833, 4.185582], [4.860541, 2.521724, 5.364757], [4.864015, 7.28016, 15.72302], [3.474037, 1.25584, 15.220549], [4.865993, 3.516272, 14.557987], [3.474037, 5.827849, 13.766418], [4.866648, -0.173168, 13.133967], [3.474037, 2.161578, 12.57559], [4.866862, 4.44789, 11.831151], [3.474037, 6.758803, 11.152734], [4.866215, 0.760552, 10.578792], [3.474037, 3.071689, 9.902825], [4.866913, 5.357346, 9.159905], [3.474037, 7.690569, 8.596853], [4.865885, 1.69035, 7.967112], [3.474037, 4.001625, 7.175136], [4.865859, 6.262685, 6.514046], [3.474037, 0.235747, 6.007652], [6.253257, 4.987687, 16.370821], [7.652826, 0.790988, 17.524371], [6.275639, 3.088122, 18.167424], [7.652826, 5.406554, 18.688599], [6.267928, -0.681922, 19.329179], [7.652826, 1.60342, 20.127783], [6.257849, 4.019111, 20.760727], [7.652826, 6.380896, 21.330166], [6.220812, 1.113707, 0.406147], [7.652826, 3.431321, 0.973986], [6.261268, 5.857433, 1.59726], [7.652826, 8.178707, 2.410023], [6.267986, 2.075144, 3.070489], [7.652826, 4.404109, 3.545521], [6.26388, 6.668144, 4.207762], [7.652826, 2.550063, 5.381599], [7.652826, 7.270217, 15.712896], [6.258659, 1.255536, 15.220031], [7.652826, 3.516676, 14.56008], [6.258174, 5.827628, 13.766493], [7.652826, -0.170231, 13.134247], [6.258677, 2.162619, 12.576059], [7.652826, 4.446547, 11.833397], [6.259613, 6.759746, 11.158168], [7.652826, 0.762006, 10.582189], [6.2593, 3.069169, 9.904223], [7.652826, 5.359552, 9.172774], [6.256197, 7.697674, 8.60263], [7.652826, 1.687537, 7.967824], [6.259299, 4.007934, 7.185197], [7.652826, 6.282359, 6.552152], [6.260099, 0.236884, 5.996516]]}}, {"cell": "Σ9(221) tilt boundary with one Mo", "site": "in place of one Pt, 0.1 Å from site 1, with like sites only 2.79 Å apart, 10 neighbours at 2.54–2.76 Å and the next at 3.84", "energy_from_the_grain_eV": 0.076, "k_mesh": [4, 4, 2], "energy_eV": -1195958.2947006158, "stress_GPa": [[3.5135, -0.0, -0.0], [-0.0, 2.4468, 0.1034], [-0.0, 0.1034, -0.9085]], "total_site_moment_bohr_magnetons": 0.0, "start_made_by": "relaxation in the learned potential PET-OMat", "start_angstrom": {"symbols": ["Pt", "Pt", "Pt", "Pt", "Pt", "Pt", "Pt", "Pt", "Pt", "Pt", "Pt", "Pt", "Pt", "Pt", "Pt", "Pt", "Pt", "Pt", "Pt", "Pt", "Pt", "Pt", "Pt", "Pt", "Pt", "Pt", "Pt", "Pt", "Pt", "Pt", "Pt", "Pt", "Pt", "Pt", "Pt", "Pt", "Pt", "Pt", "Pt", "Pt", "Pt", "Pt", "Pt", "Pt", "Pt", "Pt", "Pt", "Mo", "Pt", "Pt", "Pt", "Pt", "Pt", "Pt", "Pt", "Pt", "Pt", "Pt", "Pt", "Pt", "Pt", "Pt", "Pt", "Pt", "Pt", "Pt", "Pt", "Pt", "Pt", "Pt", "Pt", "Pt", "Pt", "Pt", "Pt", "Pt", "Pt", "Pt", "Pt", "Pt", "Pt", "Pt", "Pt", "Pt", "Pt", "Pt", "Pt", "Pt", "Pt", "Pt", "Pt", "Pt", "Pt", "Pt", "Pt", "Pt"], "cell": [[8.357578, 0.0, 0.0], [0.0, 8.357578, 0.0], [0.0, -0.835758, 21.700238]], "positions": [[0.688177, 4.959063, 16.359673], [2.081895, 0.800321, 17.538505], [0.688177, 3.094972, 18.182544], [2.082372, 5.435085, 18.668598], [0.688177, -0.654131, 19.342543], [2.081504, 1.65938, 20.146996], [0.688177, 4.067962, 20.748195], [2.081529, 6.405559, 21.323715], [0.688177, 1.133377, 0.419791], [2.082556, 3.461919, 1.003759], [0.688177, 5.858391, 1.597646], [2.081147, 8.177286, 2.392035], [0.688177, 2.090132, 3.08632], [2.082332, 4.427203, 3.571035], [0.688177, 6.724793, 4.202172], [2.119138, 2.556405, 5.378452], [2.081082, 7.264504, 15.727042], [0.688177, 1.244496, 15.221176], [2.08263, 3.50191, 14.544183], [0.688177, 5.817284, 13.768665], [2.085387, -0.180285, 13.141832], [0.688177, 2.15193, 12.571768], [2.081856, 4.442688, 11.820119], [0.688177, 6.763257, 11.17833], [2.086095, 0.745493, 10.583533], [0.688177, 3.050582, 9.90836], [2.07819, 5.346725, 9.161051], [0.688177, 7.66928, 8.609057], [2.08224, 1.665206, 7.972984], [0.688177, 3.94805, 7.204019], [2.074968, 6.240528, 6.522042], [0.688177, 0.241886, 6.022914], [3.475108, 4.959288, 16.35793], [4.866966, 0.803112, 17.536752], [3.473513, 3.097311, 18.185033], [4.866966, 5.430559, 18.674836], [3.476673, -0.656241, 19.341456], [4.866966, 1.658638, 20.148021], [3.473703, 4.056405, 20.762016], [4.866966, 6.399514, 21.330271], [3.476852, 1.137882, 0.425223], [4.866966, 3.469282, 1.023986], [3.477907, 5.849026, 1.602564], [4.866966, 8.156384, 2.384176], [3.489839, 2.060727, 3.123818], [4.866966, 4.383287, 3.679191], [3.4655, 6.711792, 4.197339], [4.866966, 2.473954, 5.378289], [4.866966, 7.263983, 15.727828], [3.473239, 1.241707, 15.217022], [4.866966, 3.500784, 14.542594], [3.47458, 5.81528, 13.759525], [4.866966, -0.1909, 13.144364], [3.477927, 2.151868, 12.563162], [4.866966, 4.439714, 11.809031], [3.476103, 6.751424, 11.146712], [4.866966, 0.745971, 10.573648], [3.4762, 3.059319, 9.879567], [4.866966, 5.353463, 9.137074], [3.474154, 7.692772, 8.577036], [4.866966, 1.706016, 7.915987], [3.506495, 3.993766, 7.122668], [4.866966, 6.291763, 6.50615], [3.506007, 0.297042, 5.954221], [6.258825, 4.959288, 16.35793], [7.652038, 0.800321, 17.538505], [6.260419, 3.097311, 18.185033], [7.651561, 5.435085, 18.668598], [6.25726, -0.656241, 19.341456], [7.652428, 1.65938, 20.146996], [6.26023, 4.056405, 20.762016], [7.652403, 6.405559, 21.323715], [6.25708, 1.137882, 0.425223], [7.651377, 3.461919, 1.003759], [6.256026, 5.849026, 1.602564], [7.652786, 8.177286, 2.392035], [6.244093, 2.060727, 3.123818], [7.651601, 4.427203, 3.571035], [6.268433, 6.711792, 4.197339], [7.614795, 2.556405, 5.378452], [7.65285, 7.264504, 15.727042], [6.260693, 1.241707, 15.217022], [7.651302, 3.50191, 14.544183], [6.259353, 5.81528, 13.759525], [7.648546, -0.180285, 13.141832], [6.256006, 2.151868, 12.563162], [7.652077, 4.442688, 11.820119], [6.257829, 6.751424, 11.146712], [7.647838, 0.745493, 10.583533], [6.257733, 3.059319, 9.879567], [7.655743, 5.346725, 9.161051], [6.259779, 7.692772, 8.577036], [7.651693, 1.665206, 7.972984], [6.227437, 3.993766, 7.122668], [7.658965, 6.240528, 6.522042], [6.227926, 0.297042, 5.954221]]}, "relaxed_by_dft_angstrom": {"symbols": ["Pt", "Pt", "Pt", "Pt", "Pt", "Pt", "Pt", "Pt", "Pt", "Pt", "Pt", "Pt", "Pt", "Pt", "Pt", "Pt", "Pt", "Pt", "Pt", "Pt", "Pt", "Pt", "Pt", "Pt", "Pt", "Pt", "Pt", "Pt", "Pt", "Pt", "Pt", "Pt", "Pt", "Pt", "Pt", "Pt", "Pt", "Pt", "Pt", "Pt", "Pt", "Pt", "Pt", "Pt", "Pt", "Pt", "Pt", "Mo", "Pt", "Pt", "Pt", "Pt", "Pt", "Pt", "Pt", "Pt", "Pt", "Pt", "Pt", "Pt", "Pt", "Pt", "Pt", "Pt", "Pt", "Pt", "Pt", "Pt", "Pt", "Pt", "Pt", "Pt", "Pt", "Pt", "Pt", "Pt", "Pt", "Pt", "Pt", "Pt", "Pt", "Pt", "Pt", "Pt", "Pt", "Pt", "Pt", "Pt", "Pt", "Pt", "Pt", "Pt", "Pt", "Pt", "Pt", "Pt"], "cell": [[8.357578, 0.0, 0.0], [0.0, 8.357578, 0.0], [0.0, -0.835758, 21.700238]], "positions": [[0.688177, 4.962834, 16.363212], [2.0841, 0.81332, 17.534367], [0.688177, 3.100729, 18.183915], [2.082618, 5.442833, 18.671083], [0.688177, -0.645412, 19.335114], [2.081485, 1.66059, 20.145706], [0.688177, 4.062028, 20.745401], [2.079423, 6.400749, 21.318157], [0.688177, 1.12723, 0.417086], [2.082785, 3.456721, 1.002718], [0.688177, 5.849664, 1.593079], [2.078183, 8.158826, 2.386273], [0.688177, 2.074472, 3.079038], [2.088458, 4.418326, 3.565804], [0.688177, 6.700433, 4.206551], [2.109673, 2.548455, 5.378531], [2.078818, 7.264852, 15.734652], [0.688177, 1.24616, 15.219068], [2.082894, 3.50441, 14.545592], [0.688177, 5.82023, 13.771294], [2.083393, -0.17844, 13.145967], [0.688177, 2.154195, 12.571607], [2.081903, 4.444149, 11.823055], [0.688177, 6.768429, 11.181377], [2.085561, 0.747238, 10.58051], [0.688177, 3.055251, 9.912751], [2.077828, 5.351474, 9.165381], [0.688177, 7.670358, 8.606591], [2.077548, 1.670305, 7.973937], [0.688177, 3.957521, 7.20427], [2.079499, 6.242471, 6.525102], [0.688177, 0.231489, 6.018687], [3.475125, 4.962319, 16.361211], [4.866966, 0.814109, 17.53439], [3.474932, 3.103193, 18.18952], [4.866966, 5.441435, 18.676401], [3.475406, -0.650879, 19.339762], [4.866966, 1.658151, 20.150047], [3.475169, 4.054523, 20.76317], [4.866966, 6.397569, 21.327572], [3.475438, 1.130385, 0.422023], [4.866966, 3.457465, 1.029754], [3.480252, 5.842845, 1.604114], [4.866966, 8.146758, 2.385849], [3.481116, 2.040044, 3.121456], [4.866966, 4.379831, 3.676176], [3.462676, 6.703667, 4.203106], [4.866966, 2.485399, 5.374369], [4.866966, 7.265814, 15.73096], [3.472681, 1.238894, 15.211602], [4.866966, 3.5005, 14.544314], [3.474862, 5.816715, 13.763616], [4.866966, -0.189998, 13.143058], [3.477278, 2.151116, 12.561596], [4.866966, 4.440339, 11.812712], [3.474834, 6.752348, 11.150382], [4.866966, 0.745726, 10.571745], [3.475583, 3.064006, 9.881183], [4.866966, 5.356859, 9.13828], [3.474055, 7.699669, 8.576016], [4.866966, 1.716828, 7.914424], [3.507196, 4.002153, 7.118666], [4.866966, 6.30731, 6.51436], [3.506733, 0.305586, 5.947873], [6.258808, 4.962319, 16.361211], [7.649832, 0.81332, 17.534367], [6.259, 3.103193, 18.18952], [7.651315, 5.442833, 18.671083], [6.258527, -0.650879, 19.339762], [7.652448, 1.66059, 20.145706], [6.258764, 4.054523, 20.76317], [7.65451, 6.400749, 21.318157], [6.258495, 1.130385, 0.422023], [7.651147, 3.456721, 1.002718], [6.253681, 5.842845, 1.604114], [7.655749, 8.158826, 2.386273], [6.252816, 2.040044, 3.121456], [7.645474, 4.418326, 3.565804], [6.271257, 6.703667, 4.203106], [7.624259, 2.548455, 5.378531], [7.655114, 7.264852, 15.734652], [6.261251, 1.238894, 15.211602], [7.651039, 3.50441, 14.545592], [6.25907, 5.816715, 13.763616], [7.65054, -0.17844, 13.145967], [6.256654, 2.151116, 12.561596], [7.652029, 4.444149, 11.823055], [6.259098, 6.752348, 11.150382], [7.648371, 0.747238, 10.58051], [6.25835, 3.064006, 9.881183], [7.656104, 5.351474, 9.165381], [6.259877, 7.699669, 8.576016], [7.656385, 1.670305, 7.973937], [6.226736, 4.002153, 7.118666], [7.654434, 6.242471, 6.525102], [6.2272, 0.305586, 5.947873]]}}, {"cell": "clean Σ5(100) twist boundary", "k_mesh": [4, 4, 2], "energy_eV": -1253672.4821451278, "stress_GPa": [[2.4129, -0.0, 0.0], [-0.0, 2.4129, -0.0], [0.0, -0.0, -0.9947]], "total_site_moment_bohr_magnetons": 0.0, "start_made_by": "relaxation in the learned potential PET-OMat", "start_angstrom": {"symbols": ["Pt", "Pt", "Pt", "Pt", "Pt", "Pt", "Pt", "Pt", "Pt", "Pt", "Pt", "Pt", "Pt", "Pt", "Pt", "Pt", "Pt", "Pt", "Pt", "Pt", "Pt", "Pt", "Pt", "Pt", "Pt", "Pt", "Pt", "Pt", "Pt", "Pt", "Pt", "Pt", "Pt", "Pt", "Pt", "Pt", "Pt", "Pt", "Pt", "Pt", "Pt", "Pt", "Pt", "Pt", "Pt", "Pt", "Pt", "Pt", "Pt", "Pt", "Pt", "Pt", "Pt", "Pt", "Pt", "Pt", "Pt", "Pt", "Pt", "Pt", "Pt", "Pt", "Pt", "Pt", "Pt", "Pt", "Pt", "Pt", "Pt", "Pt", "Pt", "Pt", "Pt", "Pt", "Pt", "Pt", "Pt", "Pt", "Pt", "Pt", "Pt", "Pt", "Pt", "Pt", "Pt", "Pt", "Pt", "Pt", "Pt", "Pt", "Pt", "Pt", "Pt", "Pt", "Pt", "Pt", "Pt", "Pt", "Pt", "Pt"], "cell": [[8.357578, -2.785859, 0.0], [2.785859, 8.357578, 0.0], [0.0, 0.0, 20.254744]], "positions": [[8.416863, 2.806473, 16.38125], [2.733292, 2.79215, 16.38125], [2.79638, 5.529245, 16.38125], [5.575078, 2.799312, 16.063227], [8.353775, 0.069378, 16.38125], [9.761777, 4.234107, 18.28281], [4.224013, 4.184331, 18.28281], [6.926142, 1.414292, 18.28281], [1.388378, 1.364517, 18.28281], [1.396289, 4.192241, 18.35527], [8.360937, -2.772407, 0.010568], [8.36079, -0.001973, 0.010568], [8.345511, 2.799459, 0.010568], [2.804644, 2.799164, 0.010568], [2.789365, 5.600597, 0.010568], [1.388378, 1.364517, 1.993071], [9.753866, 1.406382, 1.92061], [9.761777, 4.234107, 1.993071], [4.224013, 4.184331, 1.993071], [6.926142, 1.414292, 1.993071], [2.733292, 2.79215, 3.894631], [2.79638, 5.529245, 3.894631], [8.360937, -2.772407, 4.212654], [8.353775, 0.069378, 3.894631], [8.416863, 2.806473, 3.894631], [3.107089, 6.461373, 14.022003], [8.043066, -0.862749, 14.022003], [7.484735, 3.117183, 14.022003], [9.753866, 1.406382, 14.340026], [3.66542, 2.481441, 14.022003], [7.842003, 1.109005, 12.120443], [1.693665, 2.280378, 12.120443], [9.45649, 3.318245, 12.120443], [3.308152, 4.489618, 12.120443], [8.360937, -2.772407, 12.047982], [9.753866, 1.406382, 10.13794], [3.612547, 2.529863, 10.13794], [3.058666, 6.4085, 10.13794], [8.091489, -0.809877, 10.13794], [7.537608, 3.06876, 10.13794], [3.308152, 4.489618, 8.155438], [5.575078, 2.799312, 8.227898], [7.842003, 1.109005, 8.155438], [1.693665, 2.280378, 8.155438], [9.45649, 3.318245, 8.155438], [8.043066, -0.862749, 6.253878], [7.484735, 3.117183, 6.253878], [9.753866, 1.406382, 5.935855], [3.66542, 2.481441, 6.253878], [3.107089, 6.461373, 6.253878], [2.845144, 0.020614, 16.38125], [8.305011, 5.578009, 16.38125], [5.582239, -0.042474, 16.38125], [8.360937, -2.772407, 16.063227], [5.567916, 5.641097, 16.38125], [4.190058, 1.448247, 18.28281], [7.009873, -1.387388, 18.28281], [4.140283, 6.986011, 18.28281], [6.960097, 4.150376, 18.28281], [4.182148, -1.379477, 18.35527], [5.575078, 2.799312, 0.010568], [5.57493, 5.569745, 0.010568], [2.773793, 0.0136, 0.010568], [8.376362, 5.585024, 0.010568], [5.575225, 0.028878, 0.010568], [6.960097, 4.150376, 1.993071], [4.182148, -1.379477, 1.92061], [4.190058, 1.448247, 1.993071], [7.009873, -1.387388, 1.993071], [4.140283, 6.986011, 1.993071], [8.305011, 5.578009, 3.894631], [5.582239, -0.042474, 3.894631], [5.575078, 2.799312, 4.212654], [5.567916, 5.641097, 3.894631], [2.845144, 0.020614, 3.894631], [5.892948, 0.889654, 14.022003], [5.257207, 4.708969, 14.022003], [1.913017, 0.331323, 14.022003], [4.182148, -1.379477, 14.340026], [9.237138, 5.2673, 14.022003], [5.056144, 6.680724, 12.120443], [7.265384, 5.066238, 12.120443], [3.884771, 0.532386, 12.120443], [6.094011, -1.0821, 12.120443], [5.575078, 2.799312, 12.047982], [4.182148, -1.379477, 10.13794], [9.184266, 5.315723, 10.13794], [5.844526, 0.836781, 10.13794], [5.305629, 4.761842, 10.13794], [1.965889, 0.282901, 10.13794], [6.094011, -1.0821, 8.155438], [8.360937, -2.772407, 8.227898], [5.056144, 6.680724, 8.155438], [7.265384, 5.066238, 8.155438], [3.884771, 0.532386, 8.155438], [5.257207, 4.708969, 6.253878], [1.913017, 0.331323, 6.253878], [4.182148, -1.379477, 5.935855], [9.237138, 5.2673, 6.253878], [5.892948, 0.889654, 6.253878]]}, "relaxed_by_dft_angstrom": {"symbols": ["Pt", "Pt", "Pt", "Pt", "Pt", "Pt", "Pt", "Pt", "Pt", "Pt", "Pt", "Pt", "Pt", "Pt", "Pt", "Pt", "Pt", "Pt", "Pt", "Pt", "Pt", "Pt", "Pt", "Pt", "Pt", "Pt", "Pt", "Pt", "Pt", "Pt", "Pt", "Pt", "Pt", "Pt", "Pt", "Pt", "Pt", "Pt", "Pt", "Pt", "Pt", "Pt", "Pt", "Pt", "Pt", "Pt", "Pt", "Pt", "Pt", "Pt", "Pt", "Pt", "Pt", "Pt", "Pt", "Pt", "Pt", "Pt", "Pt", "Pt", "Pt", "Pt", "Pt", "Pt", "Pt", "Pt", "Pt", "Pt", "Pt", "Pt", "Pt", "Pt", "Pt", "Pt", "Pt", "Pt", "Pt", "Pt", "Pt", "Pt", "Pt", "Pt", "Pt", "Pt", "Pt", "Pt", "Pt", "Pt", "Pt", "Pt", "Pt", "Pt", "Pt", "Pt", "Pt", "Pt", "Pt", "Pt", "Pt", "Pt"], "cell": [[8.357578, -2.785859, 0.0], [2.785859, 8.357578, 0.0], [0.0, 0.0, 20.254744]], "positions": [[8.420555, 2.809846, 16.383291], [2.7296, 2.788777, 16.383291], [2.799753, 5.525553, 16.383291], [5.575078, 2.799312, 16.02925], [8.350402, 0.07307, 16.383291], [9.752574, 4.247241, 18.284519], [4.237148, 4.193533, 18.284519], [6.913007, 1.40509, 18.284519], [1.397581, 1.351382, 18.284519], [1.396289, 4.192241, 18.360767], [8.360937, -2.772407, 0.010568], [8.372102, -0.00792, 0.010568], [8.339564, 2.788147, 0.010568], [2.810591, 2.810477, 0.010568], [2.778053, 5.606543, 0.010568], [1.397581, 1.351382, 1.991362], [9.753867, 1.406382, 1.915114], [9.752574, 4.247241, 1.991362], [4.237148, 4.193533, 1.991362], [6.913007, 1.40509, 1.991362], [2.7296, 2.788777, 3.892589], [2.799753, 5.525553, 3.892589], [8.360937, -2.772407, 4.246631], [8.350402, 0.07307, 3.892589], [8.420555, 2.809846, 3.892589], [3.112002, 6.462302, 14.019961], [8.038153, -0.863679, 14.019961], [7.483805, 3.122096, 14.019961], [9.753867, 1.406382, 14.374003], [3.66635, 2.476527, 14.019961], [7.84699, 1.093762, 12.118734], [1.708908, 2.285364, 12.118734], [9.441247, 3.313259, 12.118734], [3.303165, 4.504861, 12.118734], [8.360937, -2.772407, 12.042486], [9.753867, 1.406382, 10.13794], [3.614577, 2.542481, 10.13794], [3.046048, 6.41053, 10.13794], [8.104107, -0.811906, 10.13794], [7.535578, 3.056142, 10.13794], [3.303165, 4.504861, 8.157147], [5.575078, 2.799312, 8.233395], [7.84699, 1.093762, 8.157147], [1.708908, 2.285364, 8.157147], [9.441247, 3.313259, 8.157147], [8.038153, -0.863679, 6.255919], [7.483805, 3.122096, 6.255919], [9.753867, 1.406382, 5.901878], [3.66635, 2.476527, 6.255919], [3.112002, 6.462302, 6.255919], [2.848836, 0.023987, 16.383291], [8.301319, 5.574636, 16.383291], [5.585612, -0.046166, 16.383291], [8.360937, -2.772407, 16.02925], [5.564543, 5.644789, 16.383291], [4.180856, 1.461382, 18.284519], [7.023007, -1.378185, 18.284519], [4.127148, 6.976808, 18.284519], [6.969299, 4.137241, 18.284519], [4.182148, -1.379477, 18.360767], [5.575078, 2.799312, 0.010568], [5.586243, 5.563799, 0.010568], [2.767846, 0.002287, 0.010568], [8.382309, 5.596336, 0.010568], [5.563913, 0.034825, 0.010568], [6.969299, 4.137241, 1.991362], [4.182148, -1.379477, 1.915114], [4.180856, 1.461382, 1.991362], [7.023007, -1.378185, 1.991362], [4.127148, 6.976808, 1.991362], [8.301319, 5.574636, 3.892589], [5.585612, -0.046166, 3.892589], [5.575078, 2.799312, 4.246631], [5.564543, 5.644789, 3.892589], [2.848836, 0.023987, 3.892589], [5.897862, 0.890584, 14.019961], [5.252293, 4.70804, 14.019961], [1.912087, 0.336237, 14.019961], [4.182148, -1.379477, 14.374003], [9.238068, 5.262387, 14.019961], [5.06113, 6.665481, 12.118734], [7.280627, 5.071224, 12.118734], [3.869528, 0.5274, 12.118734], [6.089025, -1.066858, 12.118734], [5.575078, 2.799312, 12.042486], [4.182148, -1.379477, 10.13794], [9.186296, 5.328341, 10.13794], [5.831908, 0.838811, 10.13794], [5.318247, 4.759812, 10.13794], [1.963859, 0.270283, 10.13794], [6.089025, -1.066858, 8.157147], [8.360937, -2.772407, 8.233395], [5.06113, 6.665481, 8.157147], [7.280627, 5.071224, 8.157147], [3.869528, 0.5274, 8.157147], [5.252293, 4.70804, 6.255919], [1.912087, 0.336237, 6.255919], [4.182148, -1.379477, 5.901878], [9.238068, 5.262387, 6.255919], [5.897862, 0.890584, 6.255919]]}}, {"cell": "Σ5(100) twist boundary with one Mo", "site": "in place of one Pt, 0.0 Å from site 4, 12 neighbours at 2.72–2.73 Å and the next at 3.99", "energy_from_the_grain_eV": -0.272, "k_mesh": [4, 4, 2], "energy_eV": -1246105.302339462, "stress_GPa": [[2.4042, -0.0, -0.0], [-0.0, 2.4042, 0.0], [-0.0, 0.0, -0.9523]], "total_site_moment_bohr_magnetons": 0.0, "start_made_by": "relaxation in the learned potential PET-OMat", "start_angstrom": {"symbols": ["Pt", "Pt", "Pt", "Pt", "Pt", "Pt", "Pt", "Pt", "Pt", "Pt", "Mo", "Pt", "Pt", "Pt", "Pt", "Pt", "Pt", "Pt", "Pt", "Pt", "Pt", "Pt", "Pt", "Pt", "Pt", "Pt", "Pt", "Pt", "Pt", "Pt", "Pt", "Pt", "Pt", "Pt", "Pt", "Pt", "Pt", "Pt", "Pt", "Pt", "Pt", "Pt", "Pt", "Pt", "Pt", "Pt", "Pt", "Pt", "Pt", "Pt", "Pt", "Pt", "Pt", "Pt", "Pt", "Pt", "Pt", "Pt", "Pt", "Pt", "Pt", "Pt", "Pt", "Pt", "Pt", "Pt", "Pt", "Pt", "Pt", "Pt", "Pt", "Pt", "Pt", "Pt", "Pt", "Pt", "Pt", "Pt", "Pt", "Pt", "Pt", "Pt", "Pt", "Pt", "Pt", "Pt", "Pt", "Pt", "Pt", "Pt", "Pt", "Pt", "Pt", "Pt", "Pt", "Pt", "Pt", "Pt", "Pt", "Pt"], "cell": [[8.357578, -2.785859, 0.0], [2.785859, 8.357578, 0.0], [0.0, 0.0, 20.254744]], "positions": [[8.405466, 2.786365, 16.393121], [2.746123, 2.819196, 16.393121], [2.799004, 5.548725, 16.401366], [5.575795, 2.80278, 16.031312], [8.352585, 0.056836, 16.401366], [9.768276, 4.269117, 18.317484], [4.237953, 4.211422, 18.296517], [6.913636, 1.394139, 18.296517], [1.383312, 1.336442, 18.317484], [1.397006, 4.19571, 18.374839], [8.361654, -2.768938, 0.01531], [8.39525, -0.054274, 0.01531], [8.327455, 2.790339, 0.01531], [2.824134, 2.815222, 0.01531], [2.756339, 5.659835, 0.01531], [1.383312, 1.336442, 1.96788], [9.754584, 1.409851, 1.910525], [9.768276, 4.269117, 1.96788], [4.237953, 4.211422, 1.988848], [6.913636, 1.394139, 1.988848], [2.746123, 2.819196, 3.892244], [2.799004, 5.548725, 3.883999], [8.361654, -2.768938, 4.250062], [8.352585, 0.056836, 3.883999], [8.405466, 2.786365, 3.892244], [3.105332, 6.462983, 14.025814], [8.046257, -0.857423, 14.025814], [7.484705, 3.139175, 14.024021], [9.754584, 1.409851, 14.3899], [3.666884, 2.466386, 14.024021], [7.85202, 1.099215, 12.123431], [1.711188, 2.286129, 12.125024], [9.4404, 3.31943, 12.125024], [3.299569, 4.506345, 12.123431], [8.361654, -2.768938, 12.048291], [9.754584, 1.409851, 10.142682], [3.615253, 2.544067, 10.142682], [3.043737, 6.414176, 10.142682], [8.107852, -0.808615, 10.142682], [7.536337, 3.061494, 10.142682], [3.299569, 4.506345, 8.161934], [5.575795, 2.80278, 8.236897], [7.85202, 1.099215, 8.161934], [1.711188, 2.286129, 8.16034], [9.4404, 3.31943, 8.16034], [8.046257, -0.857423, 6.259551], [7.484705, 3.139175, 6.261344], [9.754584, 1.409851, 5.895465], [3.666884, 2.466386, 6.261344], [3.105332, 6.462983, 6.259551], [2.82985, 0.02599, 16.401366], [8.321739, 5.57957, 16.401366], [5.559379, -0.026891, 16.393121], [8.361654, -2.768938, 16.035302], [5.59221, 5.632452, 16.393121], [4.167153, 1.464939, 18.296517], [7.042133, -1.389702, 18.317484], [4.109457, 6.995262, 18.317484], [6.984436, 4.140622, 18.296517], [4.182865, -1.376009, 18.374839], [5.575795, 2.80278, 0.01531], [5.588236, 5.554441, 0.01531], [2.71874, -0.016675, 0.01531], [8.432849, 5.622236, 0.01531], [5.563354, 0.05112, 0.01531], [6.984436, 4.140622, 1.988848], [4.182865, -1.376009, 1.910525], [4.167153, 1.464939, 1.988848], [7.042133, -1.389702, 1.96788], [4.109457, 6.995262, 1.96788], [8.321739, 5.57957, 3.883999], [5.559379, -0.026891, 3.892244], [5.575795, 2.80278, 4.254053], [5.59221, 5.632452, 3.892244], [2.82985, 0.02599, 3.883999], [5.912189, 0.89387, 14.024021], [5.2394, 4.711692, 14.024021], [1.915592, 0.332319, 14.025814], [4.182865, -1.376009, 14.3899], [9.235997, 5.273243, 14.025814], [5.059144, 6.667386, 12.125024], [7.27936, 5.079006, 12.123431], [3.87223, 0.526556, 12.123431], [6.092445, -1.061826, 12.125024], [5.575795, 2.80278, 12.048468], [4.182865, -1.376009, 10.142682], [9.187191, 5.334837, 10.142682], [5.834508, 0.842237, 10.142682], [5.317081, 4.763322, 10.142682], [1.964398, 0.270724, 10.142682], [6.092445, -1.061826, 8.16034], [8.361654, -2.768938, 8.237073], [5.059144, 6.667386, 8.16034], [7.27936, 5.079006, 8.161934], [3.87223, 0.526556, 8.161934], [5.2394, 4.711692, 6.261344], [1.915592, 0.332319, 6.259551], [4.182865, -1.376009, 5.895465], [9.235997, 5.273243, 6.259551], [5.912189, 0.89387, 6.261344]]}, "relaxed_by_dft_angstrom": {"symbols": ["Pt", "Pt", "Pt", "Pt", "Pt", "Pt", "Pt", "Pt", "Pt", "Pt", "Mo", "Pt", "Pt", "Pt", "Pt", "Pt", "Pt", "Pt", "Pt", "Pt", "Pt", "Pt", "Pt", "Pt", "Pt", "Pt", "Pt", "Pt", "Pt", "Pt", "Pt", "Pt", "Pt", "Pt", "Pt", "Pt", "Pt", "Pt", "Pt", "Pt", "Pt", "Pt", "Pt", "Pt", "Pt", "Pt", "Pt", "Pt", "Pt", "Pt", "Pt", "Pt", "Pt", "Pt", "Pt", "Pt", "Pt", "Pt", "Pt", "Pt", "Pt", "Pt", "Pt", "Pt", "Pt", "Pt", "Pt", "Pt", "Pt", "Pt", "Pt", "Pt", "Pt", "Pt", "Pt", "Pt", "Pt", "Pt", "Pt", "Pt", "Pt", "Pt", "Pt", "Pt", "Pt", "Pt", "Pt", "Pt", "Pt", "Pt", "Pt", "Pt", "Pt", "Pt", "Pt", "Pt", "Pt", "Pt", "Pt", "Pt"], "cell": [[8.357578, -2.785859, 0.0], [2.785859, 8.357578, 0.0], [0.0, 0.0, 20.254744]], "positions": [[8.397717, 2.784275, 16.394961], [2.753872, 2.821286, 16.394961], [2.794574, 5.554429, 16.402023], [5.575795, 2.80278, 16.034113], [8.357015, 0.051132, 16.402023], [9.771081, 4.26538, 18.317522], [4.237224, 4.214273, 18.295668], [6.914365, 1.391288, 18.295668], [1.380508, 1.340181, 18.317522], [1.397006, 4.19571, 18.3768], [8.361654, -2.768938, 0.01531], [8.396291, -0.052414, 0.01531], [8.316367, 2.783403, 0.01531], [2.835222, 2.822158, 0.01531], [2.755299, 5.657974, 0.01531], [1.380508, 1.340181, 1.967843], [9.754584, 1.409851, 1.908564], [9.771081, 4.26538, 1.967843], [4.237224, 4.214273, 1.989696], [6.914365, 1.391288, 1.989696], [2.753872, 2.821286, 3.890404], [2.794574, 5.554429, 3.883341], [8.361654, -2.768938, 4.268402], [8.357015, 0.051132, 3.883341], [8.397717, 2.784275, 3.890404], [3.101681, 6.457867, 14.021408], [8.049909, -0.852306, 14.021408], [7.486905, 3.136695, 14.024747], [9.754584, 1.409851, 14.393078], [3.664684, 2.468865, 14.024747], [7.85039, 1.10096, 12.122539], [1.709654, 2.286712, 12.124094], [9.441935, 3.318849, 12.124094], [3.301199, 4.504601, 12.122539], [8.361654, -2.768938, 12.046825], [9.754584, 1.409851, 10.142682], [3.615139, 2.544794, 10.142682], [3.045539, 6.413703, 10.142682], [8.10605, -0.808143, 10.142682], [7.53645, 3.060767, 10.142682], [3.301199, 4.504601, 8.162825], [5.575795, 2.80278, 8.236406], [7.85039, 1.10096, 8.162825], [1.709654, 2.286712, 8.161271], [9.441935, 3.318849, 8.161271], [8.049909, -0.852306, 6.263957], [7.486905, 3.136695, 6.260618], [9.754584, 1.409851, 5.892286], [3.664684, 2.468865, 6.260618], [3.101681, 6.457867, 6.263957], [2.824146, 0.02156, 16.402023], [8.327443, 5.584001, 16.402023], [5.557289, -0.019142, 16.394961], [8.361654, -2.768938, 16.016962], [5.5943, 5.624702, 16.394961], [4.164302, 1.46421, 18.295668], [7.038394, -1.392507, 18.317522], [4.113195, 6.998067, 18.317522], [6.987287, 4.141351, 18.295668], [4.182865, -1.376009, 18.3768], [5.575795, 2.80278, 0.01531], [5.595172, 5.543353, 0.01531], [2.720601, -0.017716, 0.01531], [8.430988, 5.623276, 0.01531], [5.556417, 0.062208, 0.01531], [6.987287, 4.141351, 1.989696], [4.182865, -1.376009, 1.908564], [4.164302, 1.46421, 1.989696], [7.038394, -1.392507, 1.967843], [4.113195, 6.998067, 1.967843], [8.327443, 5.584001, 3.883341], [5.557289, -0.019142, 3.890404], [5.575795, 2.80278, 4.251251], [5.5943, 5.624702, 3.890404], [2.824146, 0.02156, 3.883341], [5.90971, 0.891669, 14.024747], [5.24188, 4.713891, 14.024747], [1.920708, 0.328666, 14.021408], [4.182865, -1.376009, 14.393078], [9.230881, 5.276894, 14.021408], [5.059726, 6.668921, 12.124094], [7.277615, 5.077376, 12.122539], [3.873974, 0.528185, 12.122539], [6.091863, -1.06336, 12.124094], [5.575795, 2.80278, 12.048959], [4.182865, -1.376009, 10.142682], [9.186718, 5.333036, 10.142682], [5.833781, 0.842125, 10.142682], [5.317808, 4.763436, 10.142682], [1.964872, 0.272525, 10.142682], [6.091863, -1.06336, 8.161271], [8.361654, -2.768938, 8.23854], [5.059726, 6.668921, 8.161271], [7.277615, 5.077376, 8.162825], [3.873974, 0.528185, 8.162825], [5.24188, 4.713891, 6.260618], [1.920708, 0.328666, 6.263957], [4.182865, -1.376009, 5.892286], [9.230881, 5.276894, 6.263957], [5.90971, 0.891669, 6.260618]]}}, {"cell": "Σ5(100) twist boundary with one Mo", "site": "in place of one Pt, 0.1 Å from site 3, with like sites only 2.73 Å apart, 12 neighbours at 2.68–2.89 Å and the next at 3.93", "energy_from_the_grain_eV": -0.035, "k_mesh": [4, 4, 2], "energy_eV": -1246105.0647266496, "stress_GPa": [[2.4834, 0.0078, -0.1341], [0.0078, 2.4886, -0.0253], [-0.1341, -0.0253, -0.8021]], "total_site_moment_bohr_magnetons": 0.0, "start_made_by": "relaxation in the learned potential PET-OMat", "start_angstrom": {"symbols": ["Pt", "Pt", "Pt", "Pt", "Pt", "Pt", "Pt", "Pt", "Pt", "Pt", "Pt", "Pt", "Pt", "Pt", "Pt", "Pt", "Pt", "Pt", "Pt", "Pt", "Pt", "Pt", "Pt", "Pt", "Pt", "Pt", "Pt", "Pt", "Pt", "Pt", "Pt", "Pt", "Pt", "Pt", "Pt", "Pt", "Pt", "Pt", "Pt", "Pt", "Pt", "Pt", "Pt", "Pt", "Pt", "Pt", "Pt", "Pt", "Pt", "Pt", "Pt", "Pt", "Pt", "Pt", "Pt", "Pt", "Pt", "Pt", "Pt", "Pt", "Pt", "Pt", "Pt", "Pt", "Pt", "Pt", "Pt", "Pt", "Mo", "Pt", "Pt", "Pt", "Pt", "Pt", "Pt", "Pt", "Pt", "Pt", "Pt", "Pt", "Pt", "Pt", "Pt", "Pt", "Pt", "Pt", "Pt", "Pt", "Pt", "Pt", "Pt", "Pt", "Pt", "Pt", "Pt", "Pt", "Pt", "Pt", "Pt", "Pt"], "cell": [[8.357578, -2.785859, 0.0], [2.785859, 8.357578, 0.0], [0.0, 0.0, 20.254744]], "positions": [[8.412006, 2.808708, 16.400571], [2.705302, 2.805586, 16.377047], [2.804595, 5.543924, 16.381621], [5.553888, 2.788771, 16.032053], [8.337087, 0.07957, 16.392182], [9.74425, 4.248215, 18.301622], [4.223106, 4.187873, 18.286332], [6.903822, 1.39179, 18.308444], [1.379967, 1.355952, 18.300928], [1.388087, 4.197896, 18.370793], [8.317622, -2.755179, 0.045967], [8.33903, -0.0352, 0.060533], [8.329256, 2.789605, 0.028901], [2.779961, 2.803346, 0.024353], [2.766047, 5.612488, 0.016734], [1.306464, 1.334166, 2.005612], [9.75401, 1.410427, 1.92035], [9.728962, 4.296582, 2.005094], [4.218644, 4.193382, 1.997427], [6.917303, 1.367114, 1.984763], [2.694749, 2.790497, 3.897649], [2.781796, 5.539754, 3.89151], [8.303289, -2.725694, 4.174043], [8.30248, 0.049448, 3.870003], [8.409124, 2.787544, 3.880799], [3.12658, 6.471495, 14.020247], [8.051625, -0.860918, 14.025825], [7.492263, 3.128925, 14.029841], [9.752814, 1.420992, 14.377152], [3.674513, 2.479841, 14.024372], [7.861275, 1.098747, 12.123197], [1.72483, 2.288797, 12.124211], [9.455534, 3.318204, 12.124723], [3.318752, 4.509491, 12.120781], [8.374658, -2.768484, 12.046929], [9.774869, 1.410894, 10.143981], [3.63663, 2.542751, 10.143484], [3.06491, 6.416599, 10.142134], [8.122689, -0.806642, 10.143005], [7.55647, 3.061213, 10.138238], [3.330457, 4.504475, 8.168405], [5.595726, 2.801135, 8.230998], [7.872557, 1.103311, 8.161816], [1.735002, 2.287181, 8.163216], [9.467009, 3.320745, 8.156761], [8.076635, -0.84665, 6.26333], [7.503335, 3.134294, 6.252625], [9.782783, 1.428788, 5.921479], [3.681259, 2.482685, 6.249063], [3.130499, 6.475118, 6.253122], [2.838186, 0.021319, 16.400642], [8.29972, 5.571026, 16.391936], [5.571035, -0.041079, 16.391285], [8.362574, -2.770028, 16.040976], [5.570676, 5.63161, 16.382649], [4.164894, 1.458415, 18.298367], [7.009975, -1.381038, 18.287458], [4.125877, 6.974133, 18.297614], [6.954446, 4.128047, 18.297], [4.179616, -1.379757, 18.374456], [5.558174, 2.786522, 0.024242], [5.584029, 5.562708, 0.019845], [2.753448, 0.00595, 0.028193], [8.380225, 5.609644, 0.045885], [5.581281, 0.004446, 0.058566], [6.94481, 4.139526, 2.000554], [4.199234, -1.364039, 1.924823], [4.155554, 1.478606, 1.996725], [6.969122, -1.382107, 2.009415], [4.117873, 6.960078, 1.983624], [8.299587, 5.596219, 3.886625], [5.556208, -0.038524, 3.86879], [5.573317, 2.799656, 4.236595], [5.548735, 5.658755, 3.893213], [2.813488, 0.03127, 3.877689], [5.911202, 0.890281, 14.026445], [5.263375, 4.708635, 14.01762], [1.926899, 0.342546, 14.026956], [4.188018, -1.377787, 14.380236], [9.247642, 5.269143, 14.027628], [5.078444, 6.671597, 12.120462], [7.296066, 5.074524, 12.119638], [3.886964, 0.531391, 12.121618], [6.103618, -1.062985, 12.123296], [5.591547, 2.801241, 12.046248], [4.201573, -1.373272, 10.135609], [9.202763, 5.334119, 10.139854], [5.853755, 0.842436, 10.139472], [5.339927, 4.764302, 10.139084], [1.983796, 0.274492, 10.140764], [6.110365, -1.057769, 8.151443], [8.377318, -2.763417, 8.239066], [5.077123, 6.674408, 8.156455], [7.301492, 5.078783, 8.154494], [3.894695, 0.533174, 8.152235], [5.271123, 4.714988, 6.259613], [1.915863, 0.337928, 6.253264], [4.191044, -1.363509, 5.89993], [9.263221, 5.273261, 6.254581], [5.92603, 0.89728, 6.247085]]}, "relaxed_by_dft_angstrom": {"symbols": ["Pt", "Pt", "Pt", "Pt", "Pt", "Pt", "Pt", "Pt", "Pt", "Pt", "Pt", "Pt", "Pt", "Pt", "Pt", "Pt", "Pt", "Pt", "Pt", "Pt", "Pt", "Pt", "Pt", "Pt", "Pt", "Pt", "Pt", "Pt", "Pt", "Pt", "Pt", "Pt", "Pt", "Pt", "Pt", "Pt", "Pt", "Pt", "Pt", "Pt", "Pt", "Pt", "Pt", "Pt", "Pt", "Pt", "Pt", "Pt", "Pt", "Pt", "Pt", "Pt", "Pt", "Pt", "Pt", "Pt", "Pt", "Pt", "Pt", "Pt", "Pt", "Pt", "Pt", "Pt", "Pt", "Pt", "Pt", "Pt", "Mo", "Pt", "Pt", "Pt", "Pt", "Pt", "Pt", "Pt", "Pt", "Pt", "Pt", "Pt", "Pt", "Pt", "Pt", "Pt", "Pt", "Pt", "Pt", "Pt", "Pt", "Pt", "Pt", "Pt", "Pt", "Pt", "Pt", "Pt", "Pt", "Pt", "Pt", "Pt"], "cell": [[8.357578, -2.785859, 0.0], [2.785859, 8.357578, 0.0], [0.0, 0.0, 20.254744]], "positions": [[8.411, 2.812694, 16.396573], [2.708112, 2.801709, 16.381003], [2.802434, 5.543534, 16.37901], [5.556427, 2.790477, 16.037456], [8.338749, 0.084918, 16.384872], [9.746588, 4.24939, 18.298263], [4.222963, 4.18531, 18.285561], [6.913327, 1.390225, 18.311514], [1.376889, 1.361139, 18.300013], [1.391535, 4.202454, 18.36682], [8.318774, -2.751102, 0.041942], [8.340816, -0.033934, 0.060806], [8.334872, 2.787844, 0.029951], [2.779806, 2.805263, 0.02286], [2.772547, 5.615247, 0.012232], [1.300156, 1.332146, 2.015002], [9.768421, 1.41052, 1.921965], [9.741929, 4.289185, 2.00532], [4.220969, 4.189106, 2.001514], [6.921969, 1.370367, 1.981281], [2.69616, 2.787191, 3.901361], [2.790299, 5.539702, 3.893346], [8.308441, -2.732488, 4.191042], [8.299798, 0.045931, 3.8739], [8.411833, 2.782742, 3.874171], [3.123361, 6.474371, 14.021713], [8.052965, -0.859197, 14.023373], [7.48666, 3.126173, 14.029071], [9.749665, 1.424572, 14.37268], [3.670377, 2.482762, 14.024429], [7.858525, 1.100808, 12.122452], [1.721291, 2.288466, 12.124574], [9.454393, 3.318664, 12.126082], [3.318711, 4.509794, 12.122724], [8.373696, -2.771342, 12.04738], [9.775391, 1.412126, 10.14683], [3.634246, 2.540082, 10.143906], [3.065244, 6.416195, 10.141477], [8.120104, -0.807059, 10.143907], [7.553164, 3.061789, 10.138234], [3.329628, 4.503431, 8.170963], [5.594142, 2.798704, 8.229029], [7.87142, 1.108919, 8.165644], [1.728905, 2.287066, 8.165289], [9.46793, 3.324001, 8.156688], [8.07638, -0.840399, 6.268389], [7.508563, 3.131641, 6.249667], [9.786685, 1.430497, 5.928173], [3.678726, 2.484578, 6.252521], [3.124712, 6.475521, 6.252926], [2.836665, 0.019209, 16.400985], [8.293751, 5.571921, 16.388418], [5.571029, -0.036397, 16.39379], [8.363504, -2.765167, 16.038717], [5.567413, 5.631711, 16.383192], [4.169619, 1.456394, 18.300786], [7.010327, -1.386234, 18.271246], [4.126186, 6.975548, 18.293413], [6.951961, 4.128842, 18.29387], [4.182053, -1.377758, 18.373728], [5.559598, 2.785394, 0.022917], [5.585408, 5.560489, 0.015523], [2.754118, 0.009698, 0.026991], [8.378214, 5.600733, 0.041464], [5.591787, -0.000986, 0.056466], [6.942333, 4.138326, 2.000976], [4.194359, -1.364165, 1.91995], [4.153035, 1.483956, 1.995588], [6.962324, -1.3786, 2.022788], [4.129079, 6.952438, 1.981202], [8.304999, 5.595846, 3.884226], [5.550441, -0.035983, 3.869084], [5.581608, 2.798773, 4.23847], [5.554947, 5.655376, 3.895929], [2.819021, 0.02642, 3.876653], [5.908349, 0.887659, 14.027494], [5.262129, 4.709906, 14.018516], [1.927737, 0.344265, 14.028113], [4.18604, -1.37635, 14.377888], [9.242322, 5.271504, 14.025978], [5.0777, 6.674538, 12.121404], [7.29103, 5.07338, 12.117512], [3.888231, 0.531204, 12.123133], [6.103698, -1.066082, 12.122164], [5.589543, 2.800413, 12.047525], [4.19937, -1.373432, 10.134892], [9.201293, 5.331802, 10.139797], [5.852177, 0.841294, 10.139242], [5.335234, 4.763341, 10.139003], [1.981646, 0.274948, 10.14131], [6.110682, -1.058421, 8.152244], [8.378947, -2.765535, 8.238212], [5.07683, 6.676058, 8.152159], [7.29566, 5.076336, 8.156908], [3.89211, 0.533101, 8.152262], [5.270966, 4.712045, 6.259403], [1.91255, 0.34303, 6.247293], [4.186563, -1.364456, 5.907123], [9.253725, 5.281046, 6.257591], [5.922455, 0.897587, 6.245097]]}}, {"cell": "Σ5(100) twist boundary with one Mo", "site": "in place of one Pt, 0.1 Å from site 1, with like sites only 2.56 Å apart, 10 neighbours at 2.49–2.91 Å and the next at 3.60", "energy_from_the_grain_eV": 0.235, "k_mesh": [4, 4, 2], "energy_eV": -1246104.7948412579, "stress_GPa": [[2.4522, -0.0813, 0.1437], [-0.0813, 2.3891, -0.0705], [0.1437, -0.0705, -0.9795]], "total_site_moment_bohr_magnetons": 0.0, "start_made_by": "relaxation in the learned potential PET-OMat", "start_angstrom": {"symbols": ["Pt", "Pt", "Pt", "Pt", "Pt", "Pt", "Pt", "Pt", "Pt", "Pt", "Pt", "Pt", "Pt", "Pt", "Pt", "Pt", "Pt", "Pt", "Pt", "Pt", "Pt", "Pt", "Pt", "Pt", "Pt", "Pt", "Pt", "Pt", "Pt", "Pt", "Pt", "Pt", "Pt", "Pt", "Pt", "Pt", "Pt", "Pt", "Pt", "Pt", "Pt", "Pt", "Pt", "Pt", "Pt", "Pt", "Pt", "Pt", "Pt", "Pt", "Pt", "Pt", "Pt", "Pt", "Pt", "Pt", "Pt", "Pt", "Pt", "Pt", "Pt", "Pt", "Pt", "Pt", "Pt", "Pt", "Pt", "Pt", "Pt", "Pt", "Pt", "Pt", "Pt", "Pt", "Pt", "Pt", "Pt", "Pt", "Pt", "Pt", "Pt", "Pt", "Pt", "Pt", "Pt", "Pt", "Pt", "Pt", "Pt", "Pt", "Pt", "Pt", "Pt", "Pt", "Pt", "Pt", "Pt", "Pt", "Mo", "Pt"], "cell": [[8.357578, -2.785859, 0.0], [2.785859, 8.357578, 0.0], [0.0, 0.0, 20.254744]], "positions": [[8.430848, 2.80794, 16.383772], [2.741527, 2.791799, 16.394579], [2.812821, 5.526027, 16.388107], [5.58269, 2.802029, 16.036773], [8.366313, 0.068348, 16.391824], [9.768558, 4.244489, 18.290882], [4.257941, 4.191608, 18.291744], [6.931243, 1.399741, 18.291442], [1.410359, 1.34965, 18.291968], [1.412886, 4.195726, 18.367789], [8.375369, -2.775045, 0.021271], [8.389853, -0.008003, 0.015486], [8.360026, 2.788293, 0.023108], [2.836145, 2.80755, 0.010845], [2.806239, 5.604965, 0.016819], [1.417184, 1.348893, 1.987548], [9.784967, 1.402315, 1.911244], [9.782804, 4.243323, 2.004976], [4.272445, 4.18055, 1.994379], [6.932287, 1.399611, 1.999744], [2.757852, 2.770958, 3.886241], [2.842407, 5.502793, 3.902202], [8.363969, -2.761319, 4.256472], [8.391422, 0.077806, 3.889425], [8.457971, 2.793822, 3.886567], [3.095367, 6.472958, 14.02424], [8.032225, -0.855576, 14.024685], [7.476414, 3.138256, 14.025377], [9.74443, 1.409341, 14.380096], [3.661709, 2.480936, 14.029735], [7.836377, 1.107502, 12.115548], [1.699588, 2.276407, 12.130303], [9.420158, 3.328354, 12.113821], [3.259088, 4.512696, 12.134506], [8.353493, -2.762669, 12.042718], [9.730696, 1.420374, 10.127017], [3.597002, 2.558426, 10.14661], [3.020507, 6.425484, 10.131268], [8.088369, -0.796458, 10.132474], [7.510065, 3.072618, 10.137133], [3.271918, 4.534604, 8.138718], [5.558004, 2.815315, 8.231187], [7.821297, 1.108588, 8.140159], [1.676647, 2.30356, 8.151435], [9.41016, 3.372185, 8.116746], [7.956185, -0.883731, 6.222219], [7.501225, 3.155659, 6.239682], [9.756862, 1.436659, 5.907921], [3.642282, 2.483994, 6.26787], [3.018304, 6.554827, 6.23508], [2.861692, 0.025108, 16.388954], [8.312522, 5.573833, 16.389847], [5.601666, -0.047695, 16.384301], [8.364828, -2.773188, 16.035858], [5.577796, 5.646031, 16.390194], [4.198768, 1.454687, 18.287526], [7.035306, -1.380704, 18.292782], [4.142477, 6.975118, 18.291071], [6.988529, 4.131298, 18.291252], [4.1959, -1.384099, 18.366563], [5.596556, 2.786821, 0.013808], [5.613427, 5.557165, 0.022881], [2.781117, -0.000979, 0.010928], [8.401348, 5.590079, 0.019829], [5.578932, 0.023204, 0.02097], [7.007492, 4.137336, 2.011414], [4.210195, -1.393009, 1.934459], [4.204216, 1.440813, 1.998187], [7.036255, -1.388041, 2.006739], [4.154511, 6.973102, 2.002452], [8.39218, 5.528828, 4.002965], [5.61024, -0.077083, 3.905551], [5.607354, 2.786224, 4.25529], [5.60709, 5.631724, 3.886674], [2.865182, 0.008912, 3.904637], [5.899843, 0.904606, 14.023402], [5.23498, 4.723915, 14.029304], [1.910039, 0.337259, 14.031386], [4.181842, -1.372007, 14.37723], [9.230761, 5.275019, 14.018896], [5.041409, 6.678313, 12.119096], [7.260625, 5.089445, 12.122772], [3.878317, 0.539821, 12.131401], [6.085594, -1.054807, 12.11713], [5.554594, 2.837136, 12.057799], [4.162479, -1.367116, 10.14135], [9.167581, 5.339485, 10.146752], [5.821161, 0.854406, 10.138155], [5.277318, 4.777254, 10.142992], [1.95528, 0.2822, 10.140903], [6.05958, -1.095861, 8.128569], [8.328906, -2.743461, 8.21274], [5.024877, 6.674716, 8.142427], [7.253379, 5.078256, 8.142539], [3.848221, 0.537378, 8.169571], [5.221693, 4.689471, 6.241672], [1.8998, 0.36244, 6.258343], [4.195231, -1.460716, 5.917142], [9.17374, 5.320757, 6.38475], [5.843144, 0.889129, 6.26132]]}, "relaxed_by_dft_angstrom": {"symbols": ["Pt", "Pt", "Pt", "Pt", "Pt", "Pt", "Pt", "Pt", "Pt", "Pt", "Pt", "Pt", "Pt", "Pt", "Pt", "Pt", "Pt", "Pt", "Pt", "Pt", "Pt", "Pt", "Pt", "Pt", "Pt", "Pt", "Pt", "Pt", "Pt", "Pt", "Pt", "Pt", "Pt", "Pt", "Pt", "Pt", "Pt", "Pt", "Pt", "Pt", "Pt", "Pt", "Pt", "Pt", "Pt", "Pt", "Pt", "Pt", "Pt", "Pt", "Pt", "Pt", "Pt", "Pt", "Pt", "Pt", "Pt", "Pt", "Pt", "Pt", "Pt", "Pt", "Pt", "Pt", "Pt", "Pt", "Pt", "Pt", "Pt", "Pt", "Pt", "Pt", "Pt", "Pt", "Pt", "Pt", "Pt", "Pt", "Pt", "Pt", "Pt", "Pt", "Pt", "Pt", "Pt", "Pt", "Pt", "Pt", "Pt", "Pt", "Pt", "Pt", "Pt", "Pt", "Pt", "Pt", "Pt", "Pt", "Mo", "Pt"], "cell": [[8.357578, -2.785859, 0.0], [2.785859, 8.357578, 0.0], [0.0, 0.0, 20.254744]], "positions": [[8.427114, 2.808984, 16.386402], [2.738874, 2.792776, 16.389263], [2.807667, 5.528626, 16.390724], [5.580888, 2.804757, 16.040764], [8.361857, 0.07088, 16.390086], [9.766358, 4.245225, 18.290393], [4.252829, 4.191667, 18.291523], [6.931133, 1.403709, 18.292196], [1.403649, 1.357474, 18.28946], [1.414549, 4.199266, 18.367849], [8.373906, -2.771724, 0.01784], [8.385705, -0.002037, 0.014192], [8.359755, 2.791076, 0.022833], [2.831164, 2.811059, 0.012961], [2.805015, 5.60657, 0.01952], [1.410066, 1.355306, 1.986764], [9.780254, 1.402707, 1.918496], [9.784927, 4.24104, 2.00584], [4.270316, 4.180841, 1.99864], [6.927512, 1.407139, 2.002635], [2.747678, 2.773154, 3.893175], [2.849938, 5.503739, 3.90273], [8.370571, -2.760844, 4.234161], [8.369497, 0.07911, 3.895362], [8.452078, 2.794647, 3.893907], [3.099763, 6.471633, 14.028915], [8.041918, -0.85359, 14.022517], [7.479319, 3.132803, 14.02631], [9.751849, 1.411086, 14.375273], [3.668057, 2.482537, 14.027531], [7.834878, 1.107659, 12.115192], [1.701104, 2.281235, 12.130972], [9.424477, 3.327494, 12.117722], [3.269029, 4.51345, 12.136257], [8.356528, -2.762199, 12.04601], [9.732376, 1.423246, 10.133318], [3.601659, 2.555643, 10.152772], [3.020118, 6.426139, 10.137368], [8.087554, -0.800866, 10.13271], [7.514534, 3.073031, 10.12802], [3.268178, 4.5265, 8.14746], [5.555539, 2.81667, 8.234309], [7.825618, 1.101599, 8.141068], [1.683519, 2.294058, 8.164433], [9.414164, 3.371047, 8.102525], [7.982698, -0.887315, 6.226348], [7.484446, 3.140036, 6.24384], [9.765675, 1.414356, 5.907316], [3.643882, 2.48096, 6.268731], [3.015974, 6.552478, 6.237571], [2.853819, 0.026652, 16.392279], [8.308716, 5.573652, 16.388901], [5.596212, -0.043628, 16.388194], [8.361772, -2.770757, 16.037437], [5.573552, 5.648128, 16.389328], [4.194533, 1.455862, 18.286688], [7.03021, -1.379814, 18.290498], [4.141547, 6.9788, 18.292872], [6.982342, 4.135158, 18.29108], [4.193955, -1.382718, 18.365792], [5.591789, 2.78819, 0.012968], [5.611633, 5.558568, 0.01923], [2.779235, 0.004779, 0.00673], [8.400558, 5.58991, 0.018934], [5.579209, 0.026478, 0.019663], [7.007189, 4.142142, 2.007886], [4.209381, -1.390222, 1.926783], [4.197263, 1.444751, 1.997744], [7.032742, -1.384596, 2.003278], [4.1592, 6.973193, 1.996878], [8.403317, 5.53267, 3.998565], [5.591402, -0.074816, 3.902179], [5.59848, 2.788244, 4.253144], [5.622635, 5.628084, 3.889006], [2.854119, 0.007395, 3.898622], [5.900303, 0.899096, 14.024183], [5.24784, 4.719534, 14.03091], [1.916145, 0.336588, 14.031595], [4.187603, -1.371992, 14.380187], [9.235039, 5.276292, 14.021467], [5.046499, 6.679692, 12.126762], [7.263143, 5.085722, 12.124345], [3.882654, 0.536591, 12.132774], [6.088421, -1.062189, 12.120568], [5.563032, 2.832642, 12.054211], [4.168851, -1.370218, 10.138796], [9.163046, 5.334095, 10.148453], [5.829181, 0.845472, 10.137573], [5.282105, 4.780097, 10.146766], [1.958592, 0.280478, 10.149551], [6.064442, -1.109158, 8.108887], [8.323734, -2.749404, 8.213377], [5.017417, 6.678899, 8.149894], [7.245567, 5.077628, 8.124869], [3.86106, 0.538236, 8.176159], [5.200282, 4.696892, 6.24353], [1.915383, 0.353012, 6.261516], [4.183574, -1.446898, 5.927073], [9.184201, 5.320744, 6.357387], [5.85139, 0.893905, 6.256813]]}}], "run_times": ["r²SCAN equation of state in the DFT code (1 atoms): 10 s on 16 vCPUs (Intel Xeon).", "vibrations with the learned potential PET-OMat (108 atoms): 93 s on 16 vCPUs (AMD EPYC).", "search for sites, and vibrations, with the learned potential PET-OMat, 4 runs (88 to 108 atoms): 114 to 250 s each on 16 vCPUs (AMD EPYC, Intel Xeon).", "r²SCAN relaxation, 12 runs (88 to 108 atoms): 51 to 473 s each on 16 vCPUs (AMD EPYC, Intel Xeon).", "search for the boundary's structure with the learned potential PET-OMat, 3 runs (88 to 100 atoms): 73 to 100 s each on 16 vCPUs (AMD EPYC).", "r²SCAN relaxation, 2 runs (100 atoms): 349 to 722 s each on 60 vCPUs (AMD EPYC)."]}